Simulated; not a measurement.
{"material": "Sr in Cu at 700 K", "family": "solutes at the grain boundaries of a chip's metals", "design": {"metal": "Cu", "solute": "Sr", "kelvin": 700}, "subject": "A solute's segregation to high-angle grain boundaries of a metal", "method": "The DFT code: r²SCAN with PAW at 420 eV and Gaussian smearing of 0.2 eV, extrapolated to none, with spin where the host is Ni, and a starting spin on solutes that may keep one. One solute lies in a cube of 108 atoms, or at one of three high-angle boundaries in a periodic bicrystal of 88 to 100. The learned potential PET-OMat (or PET-MAD, for O and F in Ni) picks up to four sites at each, and DFT relaxes them. The boundaries' widths, the harmonic vibrations and the thermal expansion come from such a potential. White and Coghlan's isotherm combines the sites. Each energy is corrected, from DFT's stress, for the strain that the cell would release if the grain could swell or the boundary widen. The boundary's stiffness is the potential's.", "check_against_measurements": {"summary": "Fourteen pairs, eleven in Cu or Ni and one each in Al, Pt and Nb, were compared with tracer diffusion, Auger spectra, microanalysis and boundary energies (among them Divinski and co-workers' on Ag, Bi, Ge and Ni in Cu), whose methods can differ by 0.3 eV, and by 0.9 for Fe in Cu. The change between two solutes, which was tested only in Cu and Ni, was 0.28 eV off, against 0.46 for predicting no change (in Cu alone, 0.27 against 0.34), with 17 of 18 large changes in the right direction, and our values were on average 0.2 eV too strong, and up to 0.5, or 0.7 for Co in Nb, a metal that isn't offered because one of our boundaries in it is unsound. The measured values were about 0.6 of ours, so the error grows with the strength, and none stronger than −1.1 eV was checked outside Fe. In Fe, which isn't offered, ten pairs did worse than predicting no change (0.55 against 0.35). Six more pairs, whose measurements are probably only bounds, came out 0.2 to 0.7 eV stronger than those, and nothing checks a solute in Ag, the deepest site or the added volume. The clean boundaries' energies, which the reports print, failed a check against hot metals (0.92 J/m² in Cu, against 0.63).", "properties": {"free energy of segregation to the boundaries": {"bar": "missed, with an error in a change of 0.28 eV on the fourteen pairs that we picked after seeing the measurements and before calculating, which is just at the bar and beats the 0.46 of predicting no change, and of 0.47 eV, with 12 of 18 large changes in the right direction, under the rules as first written, where predicting no change gives 0.39", "least_change_taken_as_resolved": "0.55 eV"}}, "failed": {"a clean boundary's energy": "an error in a change of 0.60 in the logarithm, against a bar of 0.30 and 0.50 for predicting no change"}}, "limits": "Three ordered boundaries stand for a polycrystal's. The sites fill independently, so solutes neither attract nor repel one another, beyond their own images 7 to 10 Å away. Whether the solute would dissolve or precipitate isn't tested. A site is set aside if the boundary rebuilds around it and stays so without the solute. In the small cell one grain can slide about 1 Å towards a solute. Such sites are kept, and their number is rough. A solute with no preference comes out near −0.05 eV, since the sites that are counted can make several monolayers. A solute with spin starts from one state in each cell, and no lower one is sought. In test cells of non-magnetic metals, of which only Cu's had a grain boundary, other starts lowered none by more than 0.13 eV, except Co in Au (0.7 eV).", "values": [{"property": "volume that one dissolved atom adds", "value": 20.6, "unit": "Å³"}, {"property": "free energy of segregation to the boundaries", "value": -1.952, "unit": "eV"}, {"property": "segregation energy at the deepest site that was calculated", "value": -2.325, "unit": "eV"}], "free_energy_of_segregation_eV_by_kelvin": {"400": -1.96, "500": -1.957, "600": -1.955, "700": -1.952, "800": -1.948, "900": -1.943}, "report": "Cu is fcc here, with a = 3.577 Å and a bulk modulus of 163 GPa.\nIn the grain, Sr (in place of one Cu, 12 neighbours at 2.72 Å and the next at 3.56) changes the volume by +20.60 Å³, or +180% of one Cu atom's. The learned potential PET-OMat relaxed that cell, and r²SCAN's forces on it were too small to ask for a further step.\nThe energy to move one Sr from the grain to each site, without vibrations, so that a negative one attracts it. The learned potential PET-OMat picked and first relaxed these sites, and r²SCAN in the DFT code relaxed them further wherever its forces asked for that. A site's number names a place in that clean boundary, and is the same for every solute in this metal. Its count can take in other sites that are nearly alike.\n  Σ5(210) tilt, clean 1.04 J/m² at 0 K:\n    -2.33 eV, counted as 7.0 sites/nm² (in place of one Cu, 1.3 Å from site 1, with like sites only 2.27 Å apart, 11 neighbours at 2.76–3.14 Å and the next at 3.33)\n    -2.04 eV, counted as 7.0 sites/nm² (in place of one Cu, 0.1 Å from site 3, 12 neighbours at 2.84–2.86 Å and the next at 3.48)\n    -1.96 eV, counted as 14.0 sites/nm² (in place of one Cu, 0.6 Å from site 2, 15 neighbours at 2.73–3.16 Å and the next at 3.62)\n    Sites set aside, since the metal stayed rebuilt in the potential once the solute was gone: 5.\n  Σ9(221) tilt, clean 0.86 J/m² at 0 K:\n    -1.94 eV, counted as 5.2 sites/nm² (in place of one Cu, 0.8 Å from site 3, with like sites only 2.53 Å apart, 17 neighbours at 2.76–3.51 Å and the next at 3.91)\n    -1.92 eV, counted as 5.2 sites/nm² (interstitial, with like sites only 2.06 Å apart, 20 neighbours at 2.73–3.67 Å and the next at 3.91)\n    -1.90 eV, counted as 5.2 sites/nm² (in place of one Cu, 0.8 Å from site 4, with like sites only 2.53 Å apart, 17 neighbours at 2.76–3.49 Å and the next at 4.00)\n    -1.46 eV, counted as 5.2 sites/nm² (in place of one Cu, 0.9 Å from site 11, with like sites only 2.51 Å apart, 16 neighbours at 2.78–3.43 Å and the next at 3.85)\n    Sites set aside, since the metal stayed rebuilt in the potential once the solute was gone: 5.\n  Σ5(100) twist, clean 0.87 J/m² at 0 K:\n    -2.05 eV, counted as 3.1 sites/nm² (in place of one Cu, with the grains slid, 8 neighbours at 2.74–2.97 Å and the next at 3.15)\n    -1.79 eV, counted as 6.3 sites/nm² (in place of one Cu, with the grains slid, 12 neighbours at 2.70–2.99 Å and the next at 3.29)\n    -1.76 eV, counted as 6.3 sites/nm² (in place of one Cu, 0.0 Å from site 2, 12 neighbours at 2.81–2.93 Å and the next at 3.35), with an unstable mode in the potential\n    Sites set aside, since the metal stayed rebuilt in the potential once the solute was gone: 1.\nTo the three boundaries together, at 700 K and a quarter of a monolayer, the free energy of segregation is -1.95 eV. It would be -2.01 without the vibrations and thermal expansion, which are the learned potential's, on the structures that it relaxed.\nThe isotherm gives every solute a lone atom's energy, even on neighbouring sites. If only every second one could fill where like sites are marked as close, and no site but those listed, the free energy would be -1.88 eV.", "cells": [{"cell": "clean grain", "dft_version": "0.2.0", "k_mesh": [6, 6, 6], "energy_eV": -716173.368090774, "stress_GPa": [[-0.0239, 0.0, -0.0], [0.0, -0.0239, -0.0], [-0.0, -0.0, -0.0239]], "total_site_moment_bohr_magnetons": 0.0, "start_made_by": "the ideal lattice", "start_angstrom": {"symbols": ["Cu", "Cu", "Cu", "Cu", "Cu", "Cu", "Cu", "Cu", "Cu", "Cu", "Cu", "Cu", "Cu", "Cu", "Cu", "Cu", "Cu", "Cu", "Cu", "Cu", "Cu", "Cu", "Cu", "Cu", "Cu", "Cu", "Cu", "Cu", "Cu", "Cu", "Cu", "Cu", "Cu", "Cu", "Cu", "Cu", "Cu", "Cu", "Cu", "Cu", "Cu", "Cu", "Cu", "Cu", "Cu", "Cu", "Cu", "Cu", "Cu", "Cu", "Cu", "Cu", "Cu", "Cu", "Cu", "Cu", "Cu", "Cu", "Cu", "Cu", "Cu", "Cu", "Cu", "Cu", "Cu", "Cu", "Cu", "Cu", "Cu", "Cu", "Cu", "Cu", "Cu", "Cu", "Cu", "Cu", "Cu", "Cu", "Cu", "Cu", "Cu", "Cu", "Cu", "Cu", "Cu", "Cu", "Cu", "Cu", "Cu", "Cu", "Cu", "Cu", "Cu", "Cu", "Cu", "Cu", "Cu", "Cu", "Cu", "Cu", "Cu", "Cu", "Cu", "Cu", "Cu", "Cu", "Cu", "Cu"], "cell": [[10.7304, 0.0, 0.0], [0.0, 10.7304, 0.0], [0.0, 0.0, 10.7304]], "positions": [[0.0, 0.0, 0.0], [0.0, 1.7884, 1.7884], [1.7884, 0.0, 1.7884], [1.7884, 1.7884, 0.0], [0.0, 0.0, 3.5768], [0.0, 1.7884, 5.3652], [1.7884, 0.0, 5.3652], [1.7884, 1.7884, 3.5768], [0.0, 0.0, 7.1536], [0.0, 1.7884, 8.942], [1.7884, 0.0, 8.942], [1.7884, 1.7884, 7.1536], [0.0, 3.5768, 0.0], [0.0, 5.3652, 1.7884], [1.7884, 3.5768, 1.7884], [1.7884, 5.3652, 0.0], [0.0, 3.5768, 3.5768], [0.0, 5.3652, 5.3652], [1.7884, 3.5768, 5.3652], [1.7884, 5.3652, 3.5768], [0.0, 3.5768, 7.1536], [0.0, 5.3652, 8.942], [1.7884, 3.5768, 8.942], [1.7884, 5.3652, 7.1536], [0.0, 7.1536, 0.0], [0.0, 8.942, 1.7884], [1.7884, 7.1536, 1.7884], [1.7884, 8.942, 0.0], [0.0, 7.1536, 3.5768], [0.0, 8.942, 5.3652], [1.7884, 7.1536, 5.3652], [1.7884, 8.942, 3.5768], [0.0, 7.1536, 7.1536], [0.0, 8.942, 8.942], [1.7884, 7.1536, 8.942], [1.7884, 8.942, 7.1536], [3.5768, 0.0, 0.0], [3.5768, 1.7884, 1.7884], [5.3652, 0.0, 1.7884], [5.3652, 1.7884, 0.0], [3.5768, 0.0, 3.5768], [3.5768, 1.7884, 5.3652], [5.3652, 0.0, 5.3652], [5.3652, 1.7884, 3.5768], [3.5768, 0.0, 7.1536], [3.5768, 1.7884, 8.942], [5.3652, 0.0, 8.942], [5.3652, 1.7884, 7.1536], [3.5768, 3.5768, 0.0], [3.5768, 5.3652, 1.7884], [5.3652, 3.5768, 1.7884], [5.3652, 5.3652, 0.0], [3.5768, 3.5768, 3.5768], [3.5768, 5.3652, 5.3652], [5.3652, 3.5768, 5.3652], [5.3652, 5.3652, 3.5768], [3.5768, 3.5768, 7.1536], [3.5768, 5.3652, 8.942], [5.3652, 3.5768, 8.942], [5.3652, 5.3652, 7.1536], [3.5768, 7.1536, 0.0], [3.5768, 8.942, 1.7884], [5.3652, 7.1536, 1.7884], [5.3652, 8.942, 0.0], [3.5768, 7.1536, 3.5768], [3.5768, 8.942, 5.3652], [5.3652, 7.1536, 5.3652], [5.3652, 8.942, 3.5768], [3.5768, 7.1536, 7.1536], [3.5768, 8.942, 8.942], [5.3652, 7.1536, 8.942], [5.3652, 8.942, 7.1536], [7.1536, 0.0, 0.0], [7.1536, 1.7884, 1.7884], [8.942, 0.0, 1.7884], [8.942, 1.7884, 0.0], [7.1536, 0.0, 3.5768], [7.1536, 1.7884, 5.3652], [8.942, 0.0, 5.3652], [8.942, 1.7884, 3.5768], [7.1536, 0.0, 7.1536], [7.1536, 1.7884, 8.942], [8.942, 0.0, 8.942], [8.942, 1.7884, 7.1536], [7.1536, 3.5768, 0.0], [7.1536, 5.3652, 1.7884], [8.942, 3.5768, 1.7884], [8.942, 5.3652, 0.0], [7.1536, 3.5768, 3.5768], [7.1536, 5.3652, 5.3652], [8.942, 3.5768, 5.3652], [8.942, 5.3652, 3.5768], [7.1536, 3.5768, 7.1536], [7.1536, 5.3652, 8.942], [8.942, 3.5768, 8.942], [8.942, 5.3652, 7.1536], [7.1536, 7.1536, 0.0], [7.1536, 8.942, 1.7884], [8.942, 7.1536, 1.7884], [8.942, 8.942, 0.0], [7.1536, 7.1536, 3.5768], [7.1536, 8.942, 5.3652], [8.942, 7.1536, 5.3652], [8.942, 8.942, 3.5768], [7.1536, 7.1536, 7.1536], [7.1536, 8.942, 8.942], [8.942, 7.1536, 8.942], [8.942, 8.942, 7.1536]]}, "relaxed_by_dft_angstrom": {"symbols": ["Cu", "Cu", "Cu", "Cu", "Cu", "Cu", "Cu", "Cu", "Cu", "Cu", "Cu", "Cu", "Cu", "Cu", "Cu", "Cu", "Cu", "Cu", "Cu", "Cu", "Cu", "Cu", "Cu", "Cu", "Cu", "Cu", "Cu", "Cu", "Cu", "Cu", "Cu", "Cu", "Cu", "Cu", "Cu", "Cu", "Cu", "Cu", "Cu", "Cu", "Cu", "Cu", "Cu", "Cu", "Cu", "Cu", "Cu", "Cu", "Cu", "Cu", "Cu", "Cu", "Cu", "Cu", "Cu", "Cu", "Cu", "Cu", "Cu", "Cu", "Cu", "Cu", "Cu", "Cu", "Cu", "Cu", "Cu", "Cu", "Cu", "Cu", "Cu", "Cu", "Cu", "Cu", "Cu", "Cu", "Cu", "Cu", "Cu", "Cu", "Cu", "Cu", "Cu", "Cu", "Cu", "Cu", "Cu", "Cu", "Cu", "Cu", "Cu", "Cu", "Cu", "Cu", "Cu", "Cu", "Cu", "Cu", "Cu", "Cu", "Cu", "Cu", "Cu", "Cu", "Cu", "Cu", "Cu", "Cu"], "cell": [[10.7304, 0.0, 0.0], [0.0, 10.7304, 0.0], [0.0, 0.0, 10.7304]], "positions": [[-0.0, -0.0, -0.0], [-0.0, 1.7884, 1.7884], [1.7884, -0.0, 1.7884], [1.7884, 1.7884, -0.0], [-0.0, -0.0, 3.5768], [-0.0, 1.7884, 5.3652], [1.7884, -0.0, 5.3652], [1.7884, 1.7884, 3.5768], [-0.0, -0.0, 7.1536], [-0.0, 1.7884, 8.942], [1.7884, -0.0, 8.942], [1.7884, 1.7884, 7.1536], [-0.0, 3.5768, -0.0], [-0.0, 5.3652, 1.7884], [1.7884, 3.5768, 1.7884], [1.7884, 5.3652, -0.0], [-0.0, 3.5768, 3.5768], [-0.0, 5.3652, 5.3652], [1.7884, 3.5768, 5.3652], [1.7884, 5.3652, 3.5768], [-0.0, 3.5768, 7.1536], [-0.0, 5.3652, 8.942], [1.7884, 3.5768, 8.942], [1.7884, 5.3652, 7.1536], [-0.0, 7.1536, -0.0], [-0.0, 8.942, 1.7884], [1.7884, 7.1536, 1.7884], [1.7884, 8.942, -0.0], [-0.0, 7.1536, 3.5768], [-0.0, 8.942, 5.3652], [1.7884, 7.1536, 5.3652], [1.7884, 8.942, 3.5768], [-0.0, 7.1536, 7.1536], [-0.0, 8.942, 8.942], [1.7884, 7.1536, 8.942], [1.7884, 8.942, 7.1536], [3.5768, -0.0, -0.0], [3.5768, 1.7884, 1.7884], [5.3652, -0.0, 1.7884], [5.3652, 1.7884, -0.0], [3.5768, -0.0, 3.5768], [3.5768, 1.7884, 5.3652], [5.3652, -0.0, 5.3652], [5.3652, 1.7884, 3.5768], [3.5768, -0.0, 7.1536], [3.5768, 1.7884, 8.942], [5.3652, -0.0, 8.942], [5.3652, 1.7884, 7.1536], [3.5768, 3.5768, -0.0], [3.5768, 5.3652, 1.7884], [5.3652, 3.5768, 1.7884], [5.3652, 5.3652, -0.0], [3.5768, 3.5768, 3.5768], [3.5768, 5.3652, 5.3652], [5.3652, 3.5768, 5.3652], [5.3652, 5.3652, 3.5768], [3.5768, 3.5768, 7.1536], [3.5768, 5.3652, 8.942], [5.3652, 3.5768, 8.942], [5.3652, 5.3652, 7.1536], [3.5768, 7.1536, -0.0], [3.5768, 8.942, 1.7884], [5.3652, 7.1536, 1.7884], [5.3652, 8.942, -0.0], [3.5768, 7.1536, 3.5768], [3.5768, 8.942, 5.3652], [5.3652, 7.1536, 5.3652], [5.3652, 8.942, 3.5768], [3.5768, 7.1536, 7.1536], [3.5768, 8.942, 8.942], [5.3652, 7.1536, 8.942], [5.3652, 8.942, 7.1536], [7.1536, -0.0, -0.0], [7.1536, 1.7884, 1.7884], [8.942, -0.0, 1.7884], [8.942, 1.7884, -0.0], [7.1536, -0.0, 3.5768], [7.1536, 1.7884, 5.3652], [8.942, -0.0, 5.3652], [8.942, 1.7884, 3.5768], [7.1536, -0.0, 7.1536], [7.1536, 1.7884, 8.942], [8.942, -0.0, 8.942], [8.942, 1.7884, 7.1536], [7.1536, 3.5768, -0.0], [7.1536, 5.3652, 1.7884], [8.942, 3.5768, 1.7884], [8.942, 5.3652, -0.0], [7.1536, 3.5768, 3.5768], [7.1536, 5.3652, 5.3652], [8.942, 3.5768, 5.3652], [8.942, 5.3652, 3.5768], [7.1536, 3.5768, 7.1536], [7.1536, 5.3652, 8.942], [8.942, 3.5768, 8.942], [8.942, 5.3652, 7.1536], [7.1536, 7.1536, -0.0], [7.1536, 8.942, 1.7884], [8.942, 7.1536, 1.7884], [8.942, 8.942, -0.0], [7.1536, 7.1536, 3.5768], [7.1536, 8.942, 5.3652], [8.942, 7.1536, 5.3652], [8.942, 8.942, 3.5768], [7.1536, 7.1536, 7.1536], [7.1536, 8.942, 8.942], [8.942, 7.1536, 8.942], [8.942, 8.942, 7.1536]]}}, {"cell": "grain with one Sr", "site": "in place of one Cu, 12 neighbours at 2.72 Å and the next at 3.56", "energy_from_the_grain_eV": 0.0, "k_mesh": [6, 6, 6], "energy_eV": -713094.3756440559, "stress_GPa": [[-2.745, -0.0, 0.0], [-0.0, -2.745, -0.0], [0.0, -0.0, -2.745]], "total_site_moment_bohr_magnetons": 0.0, "start_made_by": "relaxation in the learned potential PET-OMat", "start_angstrom": {"symbols": ["Sr", "Cu", "Cu", "Cu", "Cu", "Cu", "Cu", "Cu", "Cu", "Cu", "Cu", "Cu", "Cu", "Cu", "Cu", "Cu", "Cu", "Cu", "Cu", "Cu", "Cu", "Cu", "Cu", "Cu", "Cu", "Cu", "Cu", "Cu", "Cu", "Cu", "Cu", "Cu", "Cu", "Cu", "Cu", "Cu", "Cu", "Cu", "Cu", "Cu", "Cu", "Cu", "Cu", "Cu", "Cu", "Cu", "Cu", "Cu", "Cu", "Cu", "Cu", "Cu", "Cu", "Cu", "Cu", "Cu", "Cu", "Cu", "Cu", "Cu", "Cu", "Cu", "Cu", "Cu", "Cu", "Cu", "Cu", "Cu", "Cu", "Cu", "Cu", "Cu", "Cu", "Cu", "Cu", "Cu", "Cu", "Cu", "Cu", "Cu", "Cu", "Cu", "Cu", "Cu", "Cu", "Cu", "Cu", "Cu", "Cu", "Cu", "Cu", "Cu", "Cu", "Cu", "Cu", "Cu", "Cu", "Cu", "Cu", "Cu", "Cu", "Cu", "Cu", "Cu", "Cu", "Cu", "Cu", "Cu"], "cell": [[10.7304, 0.0, 0.0], [0.0, 10.7304, 0.0], [0.0, 0.0, 10.7304]], "positions": [[0.001142, 0.002503, 0.005775], [0.001142, 1.923469, 1.926741], [1.922108, 0.002503, 1.926741], [1.922108, 1.923469, 0.005775], [0.001142, 0.002503, 3.560857], [0.001142, 1.789141, 5.370975], [1.78778, 0.002503, 5.370975], [1.80871, 1.810072, 3.612221], [0.001142, 0.002503, 7.181093], [0.001142, 1.923469, 8.815209], [1.922108, 0.002503, 8.815209], [1.80871, 1.810072, 7.129729], [0.001142, 3.557585, 0.005775], [0.001142, 5.367703, 1.792413], [1.80871, 3.608949, 1.813344], [1.78778, 5.367703, 0.005775], [0.001142, 3.632177, 3.635449], [0.001142, 5.367703, 5.370975], [1.803532, 3.58923, 5.370975], [1.803532, 5.367703, 3.592502], [0.001142, 3.632177, 7.106501], [0.001142, 5.367703, 8.949537], [1.80871, 3.608949, 8.928606], [1.803532, 5.367703, 7.149448], [0.001142, 7.177821, 0.005775], [0.001142, 8.811937, 1.926741], [1.80871, 7.126457, 1.813344], [1.922108, 8.811937, 0.005775], [0.001142, 7.103229, 3.635449], [0.001142, 8.946265, 5.370975], [1.803532, 7.146176, 5.370975], [1.80871, 8.925334, 3.612221], [0.001142, 7.103229, 7.106501], [0.001142, 8.811937, 8.815209], [1.80871, 7.126457, 8.928606], [1.80871, 8.925334, 7.129729], [3.556224, 0.002503, 0.005775], [3.607588, 1.810072, 1.813344], [5.366342, 0.002503, 1.792413], [5.366342, 1.789141, 0.005775], [3.630816, 0.002503, 3.635449], [3.587868, 1.804894, 5.370975], [5.366342, 0.002503, 5.370975], [5.366342, 1.804894, 3.592502], [3.630816, 0.002503, 7.106501], [3.607588, 1.810072, 8.928606], [5.366342, 0.002503, 8.949537], [5.366342, 1.804894, 7.149448], [3.630816, 3.632177, 0.005775], [3.587868, 5.367703, 1.808166], [5.366342, 3.58923, 1.808166], [5.366342, 5.367703, 0.005775], [3.587764, 3.589125, 3.592397], [3.586889, 5.367703, 5.370975], [5.366342, 3.588251, 5.370975], [5.366342, 5.367703, 3.591523], [3.587764, 3.589125, 7.149553], [3.587868, 5.367703, 8.933785], [5.366342, 3.58923, 8.933785], [5.366342, 5.367703, 7.150427], [3.630816, 7.103229, 0.005775], [3.607588, 8.925334, 1.813344], [5.366342, 7.146176, 1.808166], [5.366342, 8.946265, 0.005775], [3.587764, 7.146281, 3.592397], [3.587868, 8.930513, 5.370975], [5.366342, 7.147155, 5.370975], [5.366342, 8.930513, 3.592502], [3.587764, 7.146281, 7.149553], [3.607588, 8.925334, 8.928606], [5.366342, 7.146176, 8.933785], [5.366342, 8.930513, 7.149448], [7.17646, 0.002503, 0.005775], [7.125095, 1.810072, 1.813344], [8.810576, 0.002503, 1.926741], [8.810576, 1.923469, 0.005775], [7.101867, 0.002503, 3.635449], [7.144815, 1.804894, 5.370975], [8.944903, 0.002503, 5.370975], [8.923973, 1.810072, 3.612221], [7.101867, 0.002503, 7.106501], [7.125095, 1.810072, 8.928606], [8.810576, 0.002503, 8.815209], [8.923973, 1.810072, 7.129729], [7.101867, 3.632177, 0.005775], [7.144815, 5.367703, 1.808166], [8.923973, 3.608949, 1.813344], [8.944903, 5.367703, 0.005775], [7.144919, 3.589125, 3.592397], [7.145794, 5.367703, 5.370975], [8.929151, 3.58923, 5.370975], [8.929151, 5.367703, 3.592502], [7.144919, 3.589125, 7.149553], [7.144815, 5.367703, 8.933785], [8.923973, 3.608949, 8.928606], [8.929151, 5.367703, 7.149448], [7.101867, 7.103229, 0.005775], [7.125095, 8.925334, 1.813344], [8.923973, 7.126457, 1.813344], [8.810576, 8.811937, 0.005775], [7.144919, 7.146281, 3.592397], [7.144815, 8.930513, 5.370975], [8.929151, 7.146176, 5.370975], [8.923973, 8.925334, 3.612221], [7.144919, 7.146281, 7.149553], [7.125095, 8.925334, 8.928606], [8.923973, 7.126457, 8.928606], [8.923973, 8.925334, 7.129729]]}, "relaxed_by_dft_angstrom": {"symbols": ["Sr", "Cu", "Cu", "Cu", "Cu", "Cu", "Cu", "Cu", "Cu", "Cu", "Cu", "Cu", "Cu", "Cu", "Cu", "Cu", "Cu", "Cu", "Cu", "Cu", "Cu", "Cu", "Cu", "Cu", "Cu", "Cu", "Cu", "Cu", "Cu", "Cu", "Cu", "Cu", "Cu", "Cu", "Cu", "Cu", "Cu", "Cu", "Cu", "Cu", "Cu", "Cu", "Cu", "Cu", "Cu", "Cu", "Cu", "Cu", "Cu", "Cu", "Cu", "Cu", "Cu", "Cu", "Cu", "Cu", "Cu", "Cu", "Cu", "Cu", "Cu", "Cu", "Cu", "Cu", "Cu", "Cu", "Cu", "Cu", "Cu", "Cu", "Cu", "Cu", "Cu", "Cu", "Cu", "Cu", "Cu", "Cu", "Cu", "Cu", "Cu", "Cu", "Cu", "Cu", "Cu", "Cu", "Cu", "Cu", "Cu", "Cu", "Cu", "Cu", "Cu", "Cu", "Cu", "Cu", "Cu", "Cu", "Cu", "Cu", "Cu", "Cu", "Cu", "Cu", "Cu", "Cu", "Cu", "Cu"], "cell": [[10.7304, 0.0, 0.0], [0.0, 10.7304, 0.0], [0.0, 0.0, 10.7304]], "positions": [[0.001142, 0.002503, 0.005775], [0.001142, 1.923469, 1.926741], [1.922108, 0.002503, 1.926741], [1.922108, 1.923469, 0.005775], [0.001142, 0.002503, 3.560857], [0.001142, 1.789141, 5.370975], [1.78778, 0.002503, 5.370975], [1.808711, 1.810072, 3.612221], [0.001142, 0.002503, 7.181093], [0.001142, 1.923469, 8.815209], [1.922108, 0.002503, 8.815209], [1.808711, 1.810072, 7.129729], [0.001142, 3.557585, 0.005775], [0.001142, 5.367703, 1.792413], [1.808711, 3.608949, 1.813344], [1.78778, 5.367703, 0.005775], [0.001142, 3.632177, 3.635449], [0.001142, 5.367703, 5.370975], [1.803532, 3.58923, 5.370975], [1.803532, 5.367703, 3.592502], [0.001142, 3.632177, 7.106501], [0.001142, 5.367703, 8.949537], [1.808711, 3.608949, 8.928606], [1.803532, 5.367703, 7.149448], [0.001142, 7.177821, 0.005775], [0.001142, 8.811937, 1.926741], [1.808711, 7.126457, 1.813344], [1.922108, 8.811937, 0.005775], [0.001142, 7.103229, 3.635449], [0.001142, 8.946265, 5.370975], [1.803532, 7.146176, 5.370975], [1.808711, 8.925334, 3.612221], [0.001142, 7.103229, 7.106501], [0.001142, 8.811937, 8.815209], [1.808711, 7.126457, 8.928606], [1.808711, 8.925334, 7.129729], [3.556224, 0.002503, 0.005775], [3.607588, 1.810072, 1.813344], [5.366342, 0.002503, 1.792413], [5.366342, 1.789141, 0.005775], [3.630816, 0.002503, 3.635449], [3.587869, 1.804894, 5.370975], [5.366342, 0.002503, 5.370975], [5.366342, 1.804894, 3.592502], [3.630816, 0.002503, 7.106501], [3.607588, 1.810072, 8.928606], [5.366342, 0.002503, 8.949537], [5.366342, 1.804894, 7.149448], [3.630816, 3.632177, 0.005775], [3.587869, 5.367703, 1.808166], [5.366342, 3.58923, 1.808166], [5.366342, 5.367703, 0.005775], [3.587764, 3.589125, 3.592397], [3.58689, 5.367703, 5.370975], [5.366342, 3.588251, 5.370975], [5.366342, 5.367703, 3.591523], [3.587764, 3.589125, 7.149553], [3.587869, 5.367703, 8.933785], [5.366342, 3.58923, 8.933785], [5.366342, 5.367703, 7.150427], [3.630816, 7.103229, 0.005775], [3.607588, 8.925334, 1.813344], [5.366342, 7.146176, 1.808166], [5.366342, 8.946265, 0.005775], [3.587764, 7.146281, 3.592397], [3.587869, 8.930513, 5.370975], [5.366342, 7.147155, 5.370975], [5.366342, 8.930513, 3.592502], [3.587764, 7.146281, 7.149553], [3.607588, 8.925334, 8.928606], [5.366342, 7.146176, 8.933785], [5.366342, 8.930513, 7.149448], [7.17646, 0.002503, 0.005775], [7.125096, 1.810072, 1.813344], [8.810576, 0.002503, 1.926741], [8.810576, 1.923469, 0.005775], [7.101868, 0.002503, 3.635449], [7.144815, 1.804894, 5.370975], [8.944904, 0.002503, 5.370975], [8.923973, 1.810072, 3.612221], [7.101868, 0.002503, 7.106501], [7.125096, 1.810072, 8.928606], [8.810576, 0.002503, 8.815209], [8.923973, 1.810072, 7.129729], [7.101868, 3.632177, 0.005775], [7.144815, 5.367703, 1.808166], [8.923973, 3.608949, 1.813344], [8.944904, 5.367703, 0.005775], [7.14492, 3.589125, 3.592397], [7.145794, 5.367703, 5.370975], [8.929151, 3.58923, 5.370975], [8.929151, 5.367703, 3.592502], [7.14492, 3.589125, 7.149553], [7.144815, 5.367703, 8.933785], [8.923973, 3.608949, 8.928606], [8.929151, 5.367703, 7.149448], [7.101868, 7.103229, 0.005775], [7.125096, 8.925334, 1.813344], [8.923973, 7.126457, 1.813344], [8.810576, 8.811937, 0.005775], [7.14492, 7.146281, 3.592397], [7.144815, 8.930513, 5.370975], [8.929151, 7.146176, 5.370975], [8.923973, 8.925334, 3.612221], [7.14492, 7.146281, 7.149553], [7.125096, 8.925334, 8.928606], [8.923973, 7.126457, 8.928606], [8.923973, 8.925334, 7.129729]]}}, {"cell": "clean Σ5(210) tilt boundary", "dft_version": "0.2.0", "k_mesh": [5, 4, 2], "energy_eV": -583541.2245810655, "stress_GPa": [[1.6863, 0.0022, -0.0422], [0.0022, 2.2322, -0.0148], [-0.0422, -0.0148, 0.4077]], "total_site_moment_bohr_magnetons": 0.0, "start_made_by": "relaxation in the learned potential PET-OMat", "start_angstrom": {"symbols": ["Cu", "Cu", "Cu", "Cu", "Cu", "Cu", "Cu", "Cu", "Cu", "Cu", "Cu", "Cu", "Cu", "Cu", "Cu", "Cu", "Cu", "Cu", "Cu", "Cu", "Cu", "Cu", "Cu", "Cu", "Cu", "Cu", "Cu", "Cu", "Cu", "Cu", "Cu", "Cu", "Cu", "Cu", "Cu", "Cu", "Cu", "Cu", "Cu", "Cu", "Cu", "Cu", "Cu", "Cu", "Cu", "Cu", "Cu", "Cu", "Cu", "Cu", "Cu", "Cu", "Cu", "Cu", "Cu", "Cu", "Cu", "Cu", "Cu", "Cu", "Cu", "Cu", "Cu", "Cu", "Cu", "Cu", "Cu", "Cu", "Cu", "Cu", "Cu", "Cu", "Cu", "Cu", "Cu", "Cu", "Cu", "Cu", "Cu", "Cu", "Cu", "Cu", "Cu", "Cu", "Cu", "Cu", "Cu", "Cu"], "cell": [[7.1536, 0.0, 0.0], [0.0, 7.997968, -0.0], [1.758593, 0.866447, 18.300013]], "positions": [[3.562939, 0.94351, 14.136372], [5.345896, 2.512504, 15.267033], [3.558247, 4.099285, 15.811182], [3.557075, 1.659672, 16.693875], [5.344671, 3.305756, 17.542357], [7.162472, 0.019972, 0.011272], [1.796867, 1.599619, 0.7802], [3.584463, 3.245703, 1.628682], [3.583291, 0.806091, 2.511375], [1.795642, 2.392871, 3.055524], [1.790199, 7.960849, 4.186185], [5.35631, 2.478692, 12.999108], [3.5673, 4.066663, 12.468196], [3.568505, 1.630725, 11.571535], [5.35801, 3.269943, 10.727348], [1.781552, 0.850951, 9.980081], [3.570769, 2.452688, 9.161279], [5.359986, 4.054424, 8.342476], [1.783528, 1.635432, 7.595209], [3.573033, 3.27465, 6.751022], [3.574239, 0.838712, 5.854361], [1.785228, 2.426683, 5.32345], [5.351339, 4.942494, 14.136372], [7.134296, 6.511488, 15.267033], [5.346647, 8.098268, 15.811182], [5.345475, 5.658656, 16.693875], [7.133071, 7.30474, 17.542357], [1.797272, 4.018956, 0.011272], [3.585267, 5.598603, 0.7802], [5.372863, 7.244687, 1.628682], [5.371691, 4.805074, 2.511375], [3.584042, 6.391855, 3.055524], [3.578599, 3.961865, 4.186185], [7.14471, 6.477676, 12.999108], [5.3557, 8.065647, 12.468196], [5.356905, 5.629709, 11.571535], [7.14641, 7.268927, 10.727348], [3.569952, 4.849935, 9.980081], [5.359169, 6.451671, 9.161279], [7.148386, 8.053408, 8.342476], [3.571928, 5.634416, 7.595209], [5.361433, 7.273634, 6.751022], [5.362639, 4.837696, 5.854361], [3.573628, 6.425667, 5.32345], [7.139739, 0.94351, 14.136372], [1.769096, 2.512504, 15.267033], [7.135047, 4.099285, 15.811182], [7.133875, 1.659672, 16.693875], [1.767871, 3.305756, 17.542357], [3.585672, 0.019972, 0.011272], [5.373667, 1.599619, 0.7802], [7.161263, 3.245703, 1.628682], [7.160091, 0.806091, 2.511375], [5.372442, 2.392871, 3.055524], [5.366999, 7.960849, 4.186185], [1.77951, 2.478692, 12.999108], [7.1441, 4.066663, 12.468196], [7.145305, 1.630725, 11.571535], [1.78121, 3.269943, 10.727348], [5.358352, 0.850951, 9.980081], [7.147569, 2.452688, 9.161279], [1.783186, 4.054424, 8.342476], [5.360328, 1.635432, 7.595209], [7.149833, 3.27465, 6.751022], [7.151039, 0.838712, 5.854361], [5.362028, 2.426683, 5.32345], [1.774539, 4.942494, 14.136372], [3.557496, 6.511488, 15.267033], [1.769847, 8.098268, 15.811182], [1.768675, 5.658656, 16.693875], [3.556271, 7.30474, 17.542357], [5.374072, 4.018956, 0.011272], [7.162067, 5.598603, 0.7802], [1.796063, 7.244687, 1.628682], [1.794891, 4.805074, 2.511375], [7.160842, 6.391855, 3.055524], [7.155399, 3.961865, 4.186185], [3.56791, 6.477676, 12.999108], [1.7789, 8.065647, 12.468196], [1.780105, 5.629709, 11.571535], [3.56961, 7.268927, 10.727348], [7.146752, 4.849935, 9.980081], [1.782369, 6.451671, 9.161279], [3.571586, 8.053408, 8.342476], [7.148728, 5.634416, 7.595209], [1.784633, 7.273634, 6.751022], [1.785839, 4.837696, 5.854361], [7.150428, 6.425667, 5.32345]]}, "relaxed_by_dft_angstrom": {"symbols": ["Cu", "Cu", "Cu", "Cu", "Cu", "Cu", "Cu", "Cu", "Cu", "Cu", "Cu", "Cu", "Cu", "Cu", "Cu", "Cu", "Cu", "Cu", "Cu", "Cu", "Cu", "Cu", "Cu", "Cu", "Cu", "Cu", "Cu", "Cu", "Cu", "Cu", "Cu", "Cu", "Cu", "Cu", "Cu", "Cu", "Cu", "Cu", "Cu", "Cu", "Cu", "Cu", "Cu", "Cu", "Cu", "Cu", "Cu", "Cu", "Cu", "Cu", "Cu", "Cu", "Cu", "Cu", "Cu", "Cu", "Cu", "Cu", "Cu", "Cu", "Cu", "Cu", "Cu", "Cu", "Cu", "Cu", "Cu", "Cu", "Cu", "Cu", "Cu", "Cu", "Cu", "Cu", "Cu", "Cu", "Cu", "Cu", "Cu", "Cu", "Cu", "Cu", "Cu", "Cu", "Cu", "Cu", "Cu", "Cu"], "cell": [[7.1536, 0.0, 0.0], [0.0, 7.997968, 0.0], [1.758593, 0.866447, 18.300013]], "positions": [[3.562939, 0.94351, 14.136372], [5.345896, 2.512504, 15.267033], [3.558247, 4.099284, 15.811182], [3.557075, 1.659672, 16.693875], [5.344671, 3.305756, 17.542357], [7.162473, 0.019972, 0.011272], [1.796867, 1.599619, 0.7802], [3.584463, 3.245703, 1.628682], [3.583291, 0.806091, 2.511375], [1.795642, 2.392871, 3.055524], [1.790199, 7.960849, 4.186185], [5.35631, 2.478692, 12.999108], [3.5673, 4.066663, 12.468196], [3.568505, 1.630725, 11.571535], [5.35801, 3.269943, 10.727348], [1.781552, 0.850951, 9.980081], [3.570769, 2.452687, 9.161279], [5.359986, 4.054424, 8.342476], [1.783528, 1.635432, 7.595209], [3.573033, 3.27465, 6.751022], [3.574239, 0.838712, 5.854361], [1.785228, 2.426683, 5.32345], [5.351339, 4.942494, 14.136372], [7.134296, 6.511488, 15.267033], [5.346647, 8.098268, 15.811182], [5.345475, 5.658656, 16.693875], [7.133071, 7.30474, 17.542357], [1.797273, 4.018956, 0.011272], [3.585267, 5.598603, 0.7802], [5.372863, 7.244687, 1.628682], [5.371691, 4.805075, 2.511375], [3.584042, 6.391855, 3.055524], [3.578599, 3.961865, 4.186185], [7.14471, 6.477676, 12.999108], [5.3557, 8.065647, 12.468196], [5.356905, 5.629709, 11.571535], [7.14641, 7.268927, 10.727348], [3.569952, 4.849935, 9.980081], [5.359169, 6.451672, 9.161279], [7.148386, 8.053408, 8.342476], [3.571928, 5.634416, 7.595209], [5.361433, 7.273634, 6.751022], [5.362639, 4.837696, 5.854361], [3.573628, 6.425667, 5.32345], [7.139739, 0.94351, 14.136372], [1.769096, 2.512504, 15.267033], [7.135047, 4.099284, 15.811182], [7.133875, 1.659672, 16.693875], [1.767871, 3.305756, 17.542357], [3.585673, 0.019972, 0.011272], [5.373667, 1.599619, 0.7802], [7.161263, 3.245703, 1.628682], [7.160091, 0.806091, 2.511375], [5.372442, 2.392871, 3.055524], [5.366999, 7.960849, 4.186185], [1.77951, 2.478692, 12.999108], [7.1441, 4.066663, 12.468196], [7.145305, 1.630725, 11.571535], [1.78121, 3.269943, 10.727348], [5.358352, 0.850951, 9.980081], [7.147569, 2.452687, 9.161279], [1.783186, 4.054424, 8.342476], [5.360328, 1.635432, 7.595209], [7.149833, 3.27465, 6.751022], [7.151039, 0.838712, 5.854361], [5.362028, 2.426683, 5.32345], [1.774539, 4.942494, 14.136372], [3.557496, 6.511488, 15.267033], [1.769847, 8.098268, 15.811182], [1.768675, 5.658656, 16.693875], [3.556271, 7.30474, 17.542357], [5.374073, 4.018956, 0.011272], [7.162067, 5.598603, 0.7802], [1.796063, 7.244687, 1.628682], [1.794891, 4.805075, 2.511375], [7.160842, 6.391855, 3.055524], [7.155399, 3.961865, 4.186185], [3.56791, 6.477676, 12.999108], [1.7789, 8.065647, 12.468196], [1.780105, 5.629709, 11.571535], [3.56961, 7.268927, 10.727348], [7.146752, 4.849935, 9.980081], [1.782369, 6.451672, 9.161279], [3.571586, 8.053408, 8.342476], [7.148728, 5.634416, 7.595209], [1.784633, 7.273634, 6.751022], [1.785839, 4.837696, 5.854361], [7.150428, 6.425667, 5.32345]]}}, {"cell": "Σ5(210) tilt boundary with one Sr", "site": "in place of one Cu, 1.3 Å from site 1, with like sites only 2.27 Å apart, 11 neighbours at 2.76–3.14 Å and the next at 3.33", "energy_from_the_grain_eV": -2.325, "k_mesh": [5, 4, 2], "energy_eV": -580464.4909307566, "stress_GPa": [[-1.6722, -0.4134, -0.9111], [-0.4134, -1.5262, -0.4189], [-0.9111, -0.4189, -3.2774]], "total_site_moment_bohr_magnetons": 0.0, "start_made_by": "relaxation in the learned potential PET-OMat", "start_angstrom": {"symbols": ["Cu", "Cu", "Cu", "Cu", "Cu", "Cu", "Cu", "Cu", "Cu", "Cu", "Cu", "Cu", "Cu", "Cu", "Cu", "Cu", "Cu", "Cu", "Cu", "Cu", "Cu", "Cu", "Cu", "Cu", "Cu", "Cu", "Cu", "Cu", "Cu", "Cu", "Cu", "Cu", "Cu", "Cu", "Cu", "Cu", "Cu", "Cu", "Cu", "Cu", "Cu", "Cu", "Cu", "Cu", "Cu", "Cu", "Cu", "Cu", "Cu", "Cu", "Cu", "Cu", "Cu", "Cu", "Cu", "Cu", "Cu", "Cu", "Cu", "Cu", "Cu", "Cu", "Cu", "Cu", "Cu", "Cu", "Cu", "Cu", "Cu", "Cu", "Cu", "Cu", "Cu", "Sr", "Cu", "Cu", "Cu", "Cu", "Cu", "Cu", "Cu", "Cu", "Cu", "Cu", "Cu", "Cu", "Cu", "Cu"], "cell": [[7.1536, 0.0, 0.0], [0.0, 7.997968, 0.0], [1.758593, 0.866447, 18.300013]], "positions": [[3.566676, 0.897733, 14.068982], [5.295628, 2.226509, 15.173012], [3.521255, 3.819765, 15.625497], [3.532283, 1.365808, 16.613768], [5.310966, 3.010906, 17.370481], [7.067508, -0.27373, -0.27524], [1.796923, 1.379796, 0.658767], [3.578948, 2.985524, 1.301156], [3.636463, 0.451315, 2.369485], [2.218651, 2.233619, 3.02873], [2.097108, 8.342966, 4.578313], [5.414635, 2.602942, 12.9608], [3.612404, 4.184375, 12.41557], [3.619779, 1.768769, 11.573742], [5.431895, 3.427223, 10.723716], [1.85791, 1.012875, 10.006692], [3.649743, 2.637587, 9.188262], [5.451172, 4.25401, 8.385494], [1.875131, 1.854727, 7.646508], [3.659201, 3.511577, 6.793164], [3.720831, 1.122441, 6.118973], [1.878921, 2.70353, 5.320495], [5.338522, 4.89588, 14.060416], [7.069862, 6.211198, 15.220755], [5.31943, 7.82781, 15.695135], [5.299083, 5.366822, 16.619244], [7.057771, 7.015013, 17.437386], [1.721317, 3.742812, -0.157661], [3.45151, 5.339364, 0.663601], [5.233903, 6.860473, 1.460752], [5.33058, 4.477386, 2.151712], [3.360829, 6.140908, 2.952219], [3.665736, 4.098996, 4.226978], [7.201329, 6.605474, 13.005234], [5.399065, 8.183508, 12.440036], [5.419823, 5.763592, 11.578765], [7.21281, 7.417063, 10.758629], [3.642705, 5.017297, 9.990366], [5.442726, 6.620033, 9.200517], [7.232995, 8.232677, 8.427857], [3.658185, 5.846831, 7.622236], [5.451255, 7.449701, 6.828421], [5.48083, 5.050009, 6.022117], [3.662937, 6.640286, 5.289137], [7.13496, 0.933316, 14.0607], [1.747937, 2.206136, 15.242878], [7.114107, 3.799006, 15.586638], [7.054796, 1.395147, 16.59612], [1.734834, 3.014205, 17.475601], [3.50114, -0.253421, -0.069106], [5.381902, 1.276843, 0.742631], [7.149342, 2.853284, 1.621978], [7.221929, 1.835719, 3.869834], [5.04153, 2.280791, 3.02267], [5.338052, 8.317691, 4.422529], [1.839575, 2.613153, 13.014231], [7.194517, 4.19151, 12.440555], [7.219662, 1.771704, 11.57404], [1.850221, 3.423192, 10.738415], [5.434782, 1.020441, 10.016833], [7.239472, 2.634196, 9.193832], [1.870649, 4.258654, 8.367973], [5.471696, 1.865247, 7.661378], [7.256559, 3.490039, 6.798931], [7.247311, 1.033233, 6.095216], [5.455046, 2.69707, 5.324037], [1.793653, 4.949356, 14.051102], [3.554843, 6.248323, 15.243284], [1.721749, 7.789736, 15.559171], [1.731519, 5.365378, 16.553932], [3.471554, 7.051954, 17.495807], [5.352024, 3.679282, -0.211378], [7.079357, 5.221743, 0.624778], [0.725101, 7.319818, 2.419672], [1.747939, 4.460868, 2.28923], [5.551165, 6.019729, 3.852884], [7.250345, 4.289699, 4.184688], [3.623921, 6.590141, 13.008311], [1.825213, 8.187106, 12.446719], [1.839983, 5.768164, 11.578799], [3.641995, 7.413533, 10.760161], [7.22532, 5.017747, 9.99456], [1.86507, 6.622281, 9.215959], [3.669094, 8.239915, 8.432563], [7.257458, 5.849577, 7.621539], [1.90588, 7.446627, 6.865133], [1.880556, 5.076912, 5.877362], [7.311211, 6.705403, 5.299484]]}, "relaxed_by_dft_angstrom": {"symbols": ["Cu", "Cu", "Cu", "Cu", "Cu", "Cu", "Cu", "Cu", "Cu", "Cu", "Cu", "Cu", "Cu", "Cu", "Cu", "Cu", "Cu", "Cu", "Cu", "Cu", "Cu", "Cu", "Cu", "Cu", "Cu", "Cu", "Cu", "Cu", "Cu", "Cu", "Cu", "Cu", "Cu", "Cu", "Cu", "Cu", "Cu", "Cu", "Cu", "Cu", "Cu", "Cu", "Cu", "Cu", "Cu", "Cu", "Cu", "Cu", "Cu", "Cu", "Cu", "Cu", "Cu", "Cu", "Cu", "Cu", "Cu", "Cu", "Cu", "Cu", "Cu", "Cu", "Cu", "Cu", "Cu", "Cu", "Cu", "Cu", "Cu", "Cu", "Cu", "Cu", "Cu", "Sr", "Cu", "Cu", "Cu", "Cu", "Cu", "Cu", "Cu", "Cu", "Cu", "Cu", "Cu", "Cu", "Cu", "Cu"], "cell": [[7.1536, 0.0, 0.0], [0.0, 7.997968, 0.0], [1.758593, 0.866447, 18.300013]], "positions": [[3.568793, 0.890497, 14.064408], [5.294741, 2.228733, 15.169427], [3.516617, 3.81556, 15.637462], [3.529613, 1.369812, 16.613873], [5.314402, 3.010345, 17.371139], [7.061314, -0.274506, -0.278247], [1.803149, 1.388227, 0.655365], [3.578408, 2.989167, 1.305395], [3.643334, 0.47268, 2.365036], [2.209519, 2.24675, 3.031539], [2.087991, 8.359534, 4.592653], [5.420132, 2.592881, 12.959885], [3.615111, 4.175351, 12.408219], [3.621551, 1.764766, 11.576972], [5.430347, 3.420967, 10.726069], [1.858681, 1.009621, 10.006942], [3.64932, 2.633671, 9.191739], [5.451302, 4.251752, 8.390816], [1.872952, 1.853798, 7.649017], [3.65955, 3.512668, 6.799477], [3.72072, 1.121233, 6.124534], [1.883688, 2.706705, 5.328279], [5.338434, 4.879936, 14.057893], [7.064697, 6.210983, 15.209017], [5.315697, 7.825382, 15.707221], [5.299871, 5.359561, 16.613834], [7.059473, 7.010692, 17.426929], [1.717893, 3.742286, -0.162446], [3.456021, 5.334376, 0.651182], [5.233241, 6.867613, 1.444747], [5.334275, 4.498209, 2.146972], [3.383655, 6.1491, 2.929048], [3.652374, 4.115584, 4.227242], [7.206999, 6.596887, 12.999234], [5.400301, 8.174921, 12.433972], [5.420961, 5.760441, 11.58084], [7.21298, 7.410814, 10.756115], [3.644141, 5.016148, 9.992381], [5.441997, 6.61792, 9.198617], [7.229514, 8.233764, 8.428443], [3.655308, 5.847707, 7.623904], [5.446161, 7.447344, 6.821237], [5.478622, 5.049918, 6.030883], [3.647788, 6.639143, 5.280599], [7.134655, 0.918158, 14.059248], [1.746505, 2.200437, 15.233114], [7.11926, 3.79613, 15.601784], [7.051517, 1.390986, 16.591187], [1.736082, 3.011623, 17.468425], [3.499463, -0.253008, -0.066626], [5.37536, 1.28609, 0.730332], [7.149977, 2.862295, 1.617976], [7.217911, 1.857637, 3.886039], [5.05128, 2.297481, 3.01861], [5.330299, 8.324255, 4.420326], [1.839518, 2.606208, 13.009568], [7.196892, 4.184934, 12.433471], [7.221977, 1.766339, 11.575188], [1.852112, 3.418035, 10.735099], [5.435555, 1.017703, 10.020931], [7.237857, 2.633028, 9.197238], [1.868039, 4.256453, 8.369374], [5.469133, 1.864624, 7.665186], [7.253744, 3.486279, 6.800359], [7.239084, 1.034793, 6.096553], [5.445752, 2.700411, 5.327189], [1.797277, 4.942107, 14.046391], [3.559857, 6.246035, 15.23578], [1.723173, 7.783788, 15.575484], [1.731387, 5.368399, 16.545276], [3.474029, 7.051525, 17.488213], [5.355113, 3.6817, -0.209866], [7.079851, 5.224688, 0.612923], [0.719952, 7.328791, 2.425678], [1.755002, 4.469925, 2.278024], [5.551557, 6.016658, 3.869722], [7.27104, 4.304901, 4.200748], [3.624195, 6.580967, 13.006511], [1.828892, 8.181046, 12.437757], [1.843565, 5.762579, 11.578018], [3.64325, 7.408699, 10.758472], [7.22424, 5.013295, 10.001219], [1.863769, 6.619177, 9.218854], [3.671688, 8.238047, 8.432978], [7.254901, 5.848421, 7.630419], [1.906013, 7.451996, 6.872645], [1.876544, 5.077158, 5.902929], [7.313298, 6.70412, 5.315289]]}}, {"cell": "Σ5(210) tilt boundary with one Sr", "site": "in place of one Cu, 0.1 Å from site 3, 12 neighbours at 2.84–2.86 Å and the next at 3.48", "energy_from_the_grain_eV": -2.044, "k_mesh": [5, 4, 2], "energy_eV": -580464.1967453546, "stress_GPa": [[-1.0908, 0.0038, -0.0722], [0.0038, -0.5445, 0.0434], [-0.0722, 0.0434, -3.373]], "total_site_moment_bohr_magnetons": 0.0, "start_made_by": "relaxation in the learned potential PET-OMat", "start_angstrom": {"symbols": ["Cu", "Cu", "Cu", "Cu", "Cu", "Cu", "Cu", "Cu", "Cu", "Cu", "Cu", "Cu", "Cu", "Cu", "Cu", "Cu", "Cu", "Cu", "Cu", "Cu", "Cu", "Cu", "Cu", "Cu", "Cu", "Cu", "Cu", "Cu", "Cu", "Cu", "Cu", "Cu", "Cu", "Cu", "Cu", "Cu", "Cu", "Cu", "Cu", "Cu", "Cu", "Cu", "Cu", "Cu", "Cu", "Cu", "Cu", "Cu", "Cu", "Cu", "Cu", "Cu", "Cu", "Cu", "Cu", "Cu", "Cu", "Cu", "Cu", "Cu", "Cu", "Cu", "Cu", "Cu", "Cu", "Cu", "Cu", "Cu", "Cu", "Cu", "Cu", "Cu", "Cu", "Cu", "Cu", "Cu", "Sr", "Cu", "Cu", "Cu", "Cu", "Cu", "Cu", "Cu", "Cu", "Cu", "Cu", "Cu"], "cell": [[7.1536, 0.0, 0.0], [0.0, 7.997968, 0.0], [1.758593, 0.866447, 18.300013]], "positions": [[3.565029, 0.925152, 14.13841], [5.346743, 2.478774, 15.251988], [3.557442, 4.077866, 15.727669], [3.547863, 1.655084, 16.660348], [5.344627, 3.300475, 17.467601], [7.162631, 0.043675, -0.002651], [1.795307, 1.613709, 0.731356], [3.584291, 3.26444, 1.462287], [3.582417, 0.706937, 2.382857], [2.003587, 2.362497, 3.01928], [1.827065, 8.009357, 4.189727], [5.35326, 2.448745, 13.012899], [3.567529, 4.039598, 12.512537], [3.570411, 1.598378, 11.614092], [5.358915, 3.257374, 10.790179], [1.77797, 0.841207, 10.039091], [3.571138, 2.437891, 9.255505], [5.36519, 4.052106, 8.468351], [1.780921, 1.639103, 7.662976], [3.573198, 3.277963, 6.931707], [3.575006, 0.724365, 5.991916], [1.993497, 2.376927, 5.376063], [5.351762, 4.939267, 14.122291], [7.135524, 6.50451, 15.251272], [5.346221, 8.081112, 15.788151], [5.34534, 5.649687, 16.630693], [7.162518, 7.32206, 17.499291], [1.793678, 4.018411, -0.119417], [3.584767, 5.662783, 0.651824], [5.375098, 7.268996, 1.574258], [5.286586, 4.839435, 2.242152], [3.583761, 6.3766, 3.040715], [3.578925, 4.056607, 4.18934], [7.144185, 6.451511, 13.0015], [5.35433, 8.035225, 12.510834], [5.359107, 5.613276, 11.597119], [7.146302, 7.265018, 10.761757], [3.570092, 4.844286, 10.050499], [5.380221, 6.461065, 9.21528], [7.14907, 8.065052, 8.376014], [3.572276, 5.694122, 7.723984], [5.365366, 7.285908, 6.812138], [5.270737, 4.861382, 6.123376], [3.573345, 6.398944, 5.33557], [7.137951, 0.924893, 14.141994], [1.768633, 2.483096, 15.234657], [7.136414, 4.078451, 15.728279], [7.143068, 1.655291, 16.66164], [1.768098, 3.293515, 17.449754], [3.585541, 0.04125, -0.06179], [5.375133, 1.613996, 0.731942], [7.161908, 3.214674, 1.462858], [7.159985, 0.960268, 2.536484], [5.161878, 2.360613, 3.019211], [5.330142, 8.009242, 4.190001], [1.782415, 2.446637, 13.001375], [7.143594, 4.0382, 12.514125], [7.143097, 1.597538, 11.627458], [1.779544, 3.25841, 10.785797], [5.362018, 0.840263, 10.038189], [7.146576, 2.426673, 9.273016], [1.777358, 4.052805, 8.467143], [5.362792, 1.637826, 7.66232], [7.148991, 3.230201, 6.930403], [7.151151, 0.973733, 5.853014], [5.156231, 2.377682, 5.375749], [1.775022, 4.939886, 14.120705], [3.555931, 6.504195, 15.250583], [1.770126, 8.086464, 15.776556], [1.768594, 5.655014, 16.642853], [3.52673, 7.322271, 17.498846], [5.377896, 4.018126, -0.119427], [7.161955, 5.608512, 0.758456], [1.793215, 7.268283, 1.574044], [1.880481, 4.838479, 2.243966], [7.160655, 6.587855, 3.007867], [7.154519, 3.99542, 4.193925], [3.568064, 6.449769, 13.000268], [1.779936, 8.034152, 12.509108], [1.777796, 5.612908, 11.597239], [3.569655, 7.257595, 10.759442], [7.146567, 4.846937, 10.0374], [1.761395, 6.461055, 9.215291], [3.571353, 8.072183, 8.421176], [7.148715, 5.638735, 7.621116], [1.780929, 7.287496, 6.81168], [1.875948, 4.862547, 6.124952], [7.150947, 6.603636, 5.369211]]}, "relaxed_by_dft_angstrom": {"symbols": ["Cu", "Cu", "Cu", "Cu", "Cu", "Cu", "Cu", "Cu", "Cu", "Cu", "Cu", "Cu", "Cu", "Cu", "Cu", "Cu", "Cu", "Cu", "Cu", "Cu", "Cu", "Cu", "Cu", "Cu", "Cu", "Cu", "Cu", "Cu", "Cu", "Cu", "Cu", "Cu", "Cu", "Cu", "Cu", "Cu", "Cu", "Cu", "Cu", "Cu", "Cu", "Cu", "Cu", "Cu", "Cu", "Cu", "Cu", "Cu", "Cu", "Cu", "Cu", "Cu", "Cu", "Cu", "Cu", "Cu", "Cu", "Cu", "Cu", "Cu", "Cu", "Cu", "Cu", "Cu", "Cu", "Cu", "Cu", "Cu", "Cu", "Cu", "Cu", "Cu", "Cu", "Cu", "Cu", "Cu", "Sr", "Cu", "Cu", "Cu", "Cu", "Cu", "Cu", "Cu", "Cu", "Cu", "Cu", "Cu"], "cell": [[7.1536, 0.0, 0.0], [0.0, 7.997968, 0.0], [1.758593, 0.866447, 18.300013]], "positions": [[3.564826, 0.916674, 14.136158], [5.346227, 2.474267, 15.249406], [3.557587, 4.072734, 15.740228], [3.54783, 1.651246, 16.655643], [5.344581, 3.298047, 17.466203], [7.161974, 0.043914, -0.003228], [1.798032, 1.61439, 0.728872], [3.583447, 3.262942, 1.461751], [3.581825, 0.70928, 2.372714], [2.005736, 2.363771, 3.019709], [1.821726, 8.022522, 4.190694], [5.353633, 2.44291, 13.01508], [3.568067, 4.033995, 12.500927], [3.571339, 1.59727, 11.617034], [5.359996, 3.252989, 10.792159], [1.778205, 0.839132, 10.04305], [3.571304, 2.439537, 9.256041], [5.366075, 4.051773, 8.472686], [1.785427, 1.641623, 7.667834], [3.572873, 3.279834, 6.929487], [3.574384, 0.729439, 5.998181], [1.990164, 2.378408, 5.380696], [5.351543, 4.926995, 14.121762], [7.136159, 6.497436, 15.246751], [5.347186, 8.075349, 15.792513], [5.346314, 5.648356, 16.627479], [7.164385, 7.318851, 17.495014], [1.79277, 4.01699, -0.124936], [3.584068, 5.665513, 0.644085], [5.372038, 7.267324, 1.571886], [5.279206, 4.840164, 2.224839], [3.584329, 6.379076, 3.042029], [3.578127, 4.05928, 4.192108], [7.145775, 6.447029, 13.002095], [5.354503, 8.029663, 12.503911], [5.359139, 5.611468, 11.602258], [7.146202, 7.264597, 10.763173], [3.571135, 4.844044, 10.051603], [5.381809, 6.461639, 9.218739], [7.148762, 8.067091, 8.374811], [3.57244, 5.698562, 7.73025], [5.362313, 7.286539, 6.813243], [5.266149, 4.864854, 6.138223], [3.573211, 6.401094, 5.335174], [7.137933, 0.920834, 14.141336], [1.770042, 2.479273, 15.230042], [7.13706, 4.072038, 15.739066], [7.143571, 1.65219, 16.657091], [1.768702, 3.288233, 17.446839], [3.585553, 0.041076, -0.064398], [5.371302, 1.616675, 0.729464], [7.161641, 3.21905, 1.457213], [7.158713, 0.967518, 2.506887], [5.157182, 2.362891, 3.020423], [5.334581, 8.022624, 4.191564], [1.782869, 2.442311, 13.000614], [7.143925, 4.033797, 12.503366], [7.142901, 1.595898, 11.631165], [1.7793, 3.254274, 10.785384], [5.361917, 0.837465, 10.042157], [7.146949, 2.425205, 9.275844], [1.776742, 4.053172, 8.471327], [5.358933, 1.640303, 7.667529], [7.149277, 3.235077, 6.93664], [7.151277, 0.978407, 5.881883], [5.158836, 2.379303, 5.380872], [1.77501, 4.930041, 14.120633], [3.5571, 6.496672, 15.246193], [1.770544, 8.08325, 15.784006], [1.768799, 5.65524, 16.638966], [3.525392, 7.319638, 17.494045], [5.378614, 4.016614, -0.125609], [7.162073, 5.609262, 0.761137], [1.795385, 7.265749, 1.571503], [1.887931, 4.839993, 2.229877], [7.159245, 6.610923, 3.007227], [7.154234, 4.019073, 4.192973], [3.566657, 6.445371, 13.000804], [1.779984, 8.029258, 12.500826], [1.778119, 5.608524, 11.599377], [3.56979, 7.25427, 10.761677], [7.145475, 4.848706, 10.041944], [1.759866, 6.461738, 9.218476], [3.571256, 8.072728, 8.421601], [7.148756, 5.64159, 7.621892], [1.783999, 7.28799, 6.812781], [1.88069, 4.865797, 6.139244], [7.151251, 6.625005, 5.37149]]}}, {"cell": "Σ5(210) tilt boundary with one Sr", "site": "in place of one Cu, 0.6 Å from site 2, 15 neighbours at 2.73–3.16 Å and the next at 3.62", "energy_from_the_grain_eV": -1.963, "k_mesh": [5, 4, 2], "energy_eV": -580464.2495960745, "stress_GPa": [[-1.0703, 0.0009, -0.0736], [0.0009, -1.189, -0.3917], [-0.0736, -0.3917, -2.2006]], "total_site_moment_bohr_magnetons": 0.0, "start_made_by": "relaxation in the learned potential PET-OMat", "start_angstrom": {"symbols": ["Cu", "Cu", "Cu", "Cu", "Cu", "Cu", "Cu", "Cu", "Cu", "Cu", "Cu", "Cu", "Cu", "Cu", "Cu", "Cu", "Cu", "Cu", "Cu", "Cu", "Cu", "Cu", "Cu", "Cu", "Cu", "Cu", "Cu", "Cu", "Cu", "Cu", "Cu", "Cu", "Cu", "Cu", "Cu", "Cu", "Cu", "Cu", "Cu", "Cu", "Cu", "Cu", "Cu", "Cu", "Cu", "Cu", "Cu", "Cu", "Cu", "Cu", "Cu", "Cu", "Cu", "Cu", "Cu", "Cu", "Cu", "Cu", "Cu", "Cu", "Cu", "Cu", "Cu", "Cu", "Cu", "Cu", "Cu", "Cu", "Cu", "Cu", "Cu", "Cu", "Cu", "Cu", "Cu", "Cu", "Cu", "Cu", "Cu", "Cu", "Cu", "Cu", "Cu", "Cu", "Cu", "Cu", "Sr", "Cu"], "cell": [[7.1536, 0.0, 0.0], [0.0, 7.997968, 0.0], [1.758593, 0.866447, 18.300013]], "positions": [[3.567775, 0.944399, 14.13898], [5.348568, 2.366937, 15.265693], [3.557427, 3.953985, 15.743774], [3.557826, 1.511519, 16.67177], [5.341545, 3.159056, 17.498849], [7.172421, -0.129685, -0.020374], [1.796581, 1.446252, 0.74335], [3.578767, 3.084505, 1.530905], [3.535505, 0.656424, 2.434075], [1.795627, 2.285376, 3.027762], [1.79073, 7.953297, 4.2139], [5.356249, 2.591472, 13.021157], [3.562214, 4.173353, 12.489057], [3.571072, 1.749727, 11.616428], [5.357458, 3.407086, 10.76205], [1.781465, 0.998693, 10.060275], [3.569319, 2.614245, 9.230494], [5.359905, 4.220029, 8.380394], [1.782764, 1.845815, 7.685472], [3.60668, 3.349997, 6.807009], [3.612568, 0.985392, 6.003938], [1.784393, 2.312238, 5.323332], [5.353269, 4.941848, 14.14928], [7.133755, 6.376005, 15.300146], [5.344246, 7.956549, 15.771583], [5.348547, 5.521722, 16.695071], [7.133106, 7.172432, 17.549238], [1.797062, 3.871076, -0.064513], [3.589451, 5.469198, 0.781824], [5.372489, 7.1103, 1.614497], [5.373038, 4.666631, 2.406443], [3.603586, 6.22792, 3.118263], [3.724076, 3.639471, 3.988149], [7.147577, 6.575957, 13.052431], [5.354898, 8.165628, 12.495793], [5.355165, 5.73341, 11.644896], [7.166328, 7.391997, 10.805639], [3.56454, 4.990476, 10.0228], [5.35833, 6.581916, 9.318826], [7.188709, 8.215032, 8.468213], [3.612183, 5.801402, 7.636469], [5.362166, 7.478171, 7.068376], [5.360469, 4.834523, 5.78643], [3.94458, 6.761839, 5.365219], [7.134191, 0.941244, 14.138908], [1.768166, 2.363683, 15.268842], [7.136862, 3.95743, 15.757673], [7.133925, 1.50425, 16.667217], [1.771285, 3.159709, 17.499822], [3.575737, -0.129599, -0.019234], [5.373708, 1.435649, 0.706411], [7.16643, 3.084553, 1.53283], [7.206853, 0.657871, 2.433704], [5.370022, 2.213804, 2.938301], [5.369657, 8.090076, 4.010051], [1.779007, 2.585629, 13.027035], [7.147921, 4.172765, 12.485912], [7.142176, 1.74902, 11.616343], [1.781097, 3.406578, 10.77672], [5.358076, 0.983088, 10.047096], [7.148372, 2.61468, 9.230525], [1.783128, 4.226232, 8.381223], [5.360743, 1.805806, 7.701889], [7.115962, 3.350838, 6.80554], [7.109255, 0.983469, 6.000762], [5.361563, 2.423113, 5.30319], [1.77193, 4.946893, 14.14653], [3.55985, 6.370421, 15.303207], [1.773277, 7.955079, 15.766326], [1.766289, 5.523379, 16.694121], [3.556001, 7.169293, 17.55419], [5.374579, 3.874406, -0.04166], [7.157617, 5.469427, 0.781902], [1.795556, 7.076498, 1.655666], [1.795038, 4.64874, 2.371118], [7.140238, 6.23007, 3.118259], [7.012836, 3.633227, 3.992557], [3.563655, 6.577844, 13.055393], [1.777953, 8.171111, 12.515042], [1.780483, 5.748067, 11.615475], [3.548414, 7.391969, 10.80652], [7.151608, 4.991014, 10.023515], [1.782462, 6.581649, 9.19227], [3.531222, 8.214813, 8.468074], [7.109295, 5.799958, 7.637169], [1.783894, 7.518576, 6.812047], [1.789016, 5.102005, 5.35316], [6.782451, 6.755736, 5.366718]]}, "relaxed_by_dft_angstrom": {"symbols": ["Cu", "Cu", "Cu", "Cu", "Cu", "Cu", "Cu", "Cu", "Cu", "Cu", "Cu", "Cu", "Cu", "Cu", "Cu", "Cu", "Cu", "Cu", "Cu", "Cu", "Cu", "Cu", "Cu", "Cu", "Cu", "Cu", "Cu", "Cu", "Cu", "Cu", "Cu", "Cu", "Cu", "Cu", "Cu", "Cu", "Cu", "Cu", "Cu", "Cu", "Cu", "Cu", "Cu", "Cu", "Cu", "Cu", "Cu", "Cu", "Cu", "Cu", "Cu", "Cu", "Cu", "Cu", "Cu", "Cu", "Cu", "Cu", "Cu", "Cu", "Cu", "Cu", "Cu", "Cu", "Cu", "Cu", "Cu", "Cu", "Cu", "Cu", "Cu", "Cu", "Cu", "Cu", "Cu", "Cu", "Cu", "Cu", "Cu", "Cu", "Cu", "Cu", "Cu", "Cu", "Cu", "Cu", "Sr", "Cu"], "cell": [[7.1536, 0.0, 0.0], [0.0, 7.997968, 0.0], [1.758593, 0.866447, 18.300013]], "positions": [[3.567118, 0.931244, 14.140854], [5.349281, 2.362269, 15.261454], [3.558729, 3.952791, 15.752807], [3.55786, 1.513801, 16.668218], [5.34225, 3.157009, 17.495773], [7.175158, -0.128137, -0.020607], [1.796097, 1.452276, 0.742145], [3.57807, 3.086977, 1.530178], [3.534662, 0.663622, 2.418264], [1.796008, 2.300683, 3.031324], [1.79319, 7.956214, 4.197751], [5.356644, 2.585216, 13.022408], [3.562877, 4.165052, 12.478645], [3.572217, 1.745635, 11.622262], [5.35718, 3.402347, 10.76201], [1.781268, 0.999028, 10.066462], [3.56787, 2.611615, 9.233428], [5.359357, 4.219894, 8.387069], [1.783041, 1.844887, 7.688193], [3.609227, 3.348404, 6.818486], [3.623374, 0.989379, 6.013566], [1.784309, 2.290649, 5.324206], [5.352767, 4.934431, 14.144355], [7.134893, 6.375453, 15.296883], [5.344697, 7.952633, 15.785817], [5.348414, 5.52032, 16.686131], [7.13406, 7.171251, 17.547994], [1.797841, 3.872249, -0.071339], [3.587118, 5.470815, 0.772853], [5.372438, 7.115858, 1.60805], [5.373131, 4.672731, 2.3809], [3.610257, 6.238859, 3.1115], [3.740616, 3.658734, 3.980262], [7.147159, 6.567894, 13.053949], [5.355102, 8.157805, 12.491323], [5.356979, 5.731072, 11.646052], [7.166736, 7.388938, 10.807634], [3.564657, 4.988707, 10.030211], [5.358908, 6.583046, 9.321903], [7.188683, 8.211824, 8.469583], [3.612778, 5.804737, 7.647773], [5.361669, 7.469499, 7.06539], [5.362739, 4.854457, 5.83789], [3.937544, 6.768561, 5.363584], [7.13477, 0.932839, 14.137758], [1.767895, 2.361897, 15.266602], [7.136075, 3.954747, 15.765199], [7.134296, 1.503318, 16.665105], [1.770882, 3.157746, 17.497862], [3.572749, -0.127974, -0.023402], [5.373716, 1.438933, 0.705553], [7.167109, 3.087455, 1.53153], [7.207761, 0.665082, 2.423637], [5.369167, 2.215177, 2.939351], [5.366, 8.091074, 4.008793], [1.779751, 2.57848, 13.029279], [7.148277, 4.165219, 12.478501], [7.14132, 1.74633, 11.620551], [1.780941, 3.401574, 10.781274], [5.3583, 0.981896, 10.049013], [7.149626, 2.6121, 9.232141], [1.782697, 4.226312, 8.393884], [5.360312, 1.798706, 7.704388], [7.112777, 3.348555, 6.817383], [7.098967, 0.988512, 6.012881], [5.361359, 2.441502, 5.306869], [1.77298, 4.94062, 14.143591], [3.558693, 6.37218, 15.295285], [1.772982, 7.952545, 15.784874], [1.766906, 5.518912, 16.688505], [3.555693, 7.168132, 17.548132], [5.373723, 3.873503, -0.047761], [7.15955, 5.471192, 0.774005], [1.795242, 7.078016, 1.652999], [1.794637, 4.658086, 2.358121], [7.132721, 6.240874, 3.111955], [6.996527, 3.649646, 3.983076], [3.565305, 6.566783, 13.051477], [1.778482, 8.164351, 12.508757], [1.779562, 5.747453, 11.619274], [3.54885, 7.389117, 10.806284], [7.151713, 4.988676, 10.0307], [1.78218, 6.582927, 9.194721], [3.53078, 8.212122, 8.467983], [7.107379, 5.803909, 7.647003], [1.783471, 7.526428, 6.806624], [1.787078, 5.091674, 5.355043], [6.788054, 6.766322, 5.363326]]}}, {"cell": "clean Σ9(221) tilt boundary", "dft_version": "0.2.0", "k_mesh": [4, 4, 2], "energy_eV": -636592.3994712739, "stress_GPa": [[0.9708, -0.0, -0.0], [-0.0, -0.3315, -0.0619], [-0.0, -0.0619, -0.0917]], "total_site_moment_bohr_magnetons": 0.0, "start_made_by": "relaxation in the learned potential PET-OMat", "start_angstrom": {"symbols": ["Cu", "Cu", "Cu", "Cu", "Cu", "Cu", "Cu", "Cu", "Cu", "Cu", "Cu", "Cu", "Cu", "Cu", "Cu", "Cu", "Cu", "Cu", "Cu", "Cu", "Cu", "Cu", "Cu", "Cu", "Cu", "Cu", "Cu", "Cu", "Cu", "Cu", "Cu", "Cu", "Cu", "Cu", "Cu", "Cu", "Cu", "Cu", "Cu", "Cu", "Cu", "Cu", "Cu", "Cu", "Cu", "Cu", "Cu", "Cu", "Cu", "Cu", "Cu", "Cu", "Cu", "Cu", "Cu", "Cu", "Cu", "Cu", "Cu", "Cu", "Cu", "Cu", "Cu", "Cu", "Cu", "Cu", "Cu", "Cu", "Cu", "Cu", "Cu", "Cu", "Cu", "Cu", "Cu", "Cu", "Cu", "Cu", "Cu", "Cu", "Cu", "Cu", "Cu", "Cu", "Cu", "Cu", "Cu", "Cu", "Cu", "Cu", "Cu", "Cu", "Cu", "Cu", "Cu", "Cu"], "cell": [[7.587539, -0.0, -0.0], [-0.0, 7.587539, -0.0], [-0.0, 2.402721, 19.598203]], "positions": [[5.68812, 9.375625, 15.15162], [6.95271, 3.921961, 15.783178], [5.68812, 6.052104, 16.300645], [6.95271, 8.132839, 16.919518], [5.68812, 2.650113, 17.546011], [6.95271, 4.77967, 18.116128], [5.68812, 6.873918, 18.711357], [6.95271, 8.972831, 19.317715], [0.629761, 1.107482, 0.306869], [1.894351, 3.206395, 0.913228], [0.629761, 5.300643, 1.508456], [1.894351, 7.430201, 2.078573], [0.629761, 1.947474, 2.705067], [1.894351, 4.02821, 3.323939], [0.629761, 6.158352, 3.841406], [1.894351, 0.704688, 4.472964], [6.95271, 7.332763, 14.467547], [6.95271, 3.095107, 13.490438], [5.68812, 5.159107, 13.942937], [0.629761, 6.926762, 12.363475], [6.95271, 8.973816, 11.868933], [0.629761, 3.618457, 11.425226], [6.95271, 5.651525, 10.679329], [0.629761, 7.741264, 10.023437], [6.95271, 2.33905, 9.601147], [0.629761, 4.428788, 8.945255], [6.95271, 6.461857, 8.199358], [0.629761, 1.106497, 7.755652], [6.95271, 3.153552, 7.26111], [1.894351, 4.921206, 5.681647], [0.629761, 6.985206, 6.134146], [0.629761, 2.74755, 5.157038], [0.629761, 9.375625, 15.15162], [1.894351, 3.921961, 15.783178], [0.629761, 6.052104, 16.300645], [1.894351, 8.132839, 16.919518], [0.629761, 2.650113, 17.546011], [1.894351, 4.77967, 18.116128], [0.629761, 6.873918, 18.711357], [1.894351, 8.972831, 19.317715], [3.15894, 1.107482, 0.306869], [4.42353, 3.206395, 0.913228], [3.15894, 5.300643, 1.508456], [4.42353, 7.430201, 2.078573], [3.15894, 1.947474, 2.705067], [4.42353, 4.02821, 3.323939], [3.15894, 6.158352, 3.841406], [4.42353, 0.704688, 4.472964], [1.894351, 7.332763, 14.467547], [1.894351, 3.095107, 13.490438], [0.629761, 5.159107, 13.942937], [3.15894, 6.926762, 12.363475], [1.894351, 8.973816, 11.868933], [3.15894, 3.618457, 11.425226], [1.894351, 5.651525, 10.679329], [3.15894, 7.741264, 10.023437], [1.894351, 2.33905, 9.601147], [3.15894, 4.428788, 8.945255], [1.894351, 6.461857, 8.199358], [3.15894, 1.106497, 7.755652], [1.894351, 3.153552, 7.26111], [4.42353, 4.921206, 5.681647], [3.15894, 6.985206, 6.134146], [3.15894, 2.74755, 5.157038], [3.15894, 9.375625, 15.15162], [4.42353, 3.921961, 15.783178], [3.15894, 6.052104, 16.300645], [4.42353, 8.132839, 16.919518], [3.15894, 2.650113, 17.546011], [4.42353, 4.77967, 18.116128], [3.15894, 6.873918, 18.711357], [4.42353, 8.972831, 19.317715], [5.68812, 1.107482, 0.306869], [6.95271, 3.206395, 0.913228], [5.68812, 5.300643, 1.508456], [6.95271, 7.430201, 2.078573], [5.68812, 1.947474, 2.705067], [6.95271, 4.02821, 3.323939], [5.68812, 6.158352, 3.841406], [6.95271, 0.704688, 4.472964], [4.42353, 7.332763, 14.467547], [4.42353, 3.095107, 13.490438], [3.15894, 5.159107, 13.942937], [5.68812, 6.926762, 12.363475], [4.42353, 8.973816, 11.868933], [5.68812, 3.618457, 11.425226], [4.42353, 5.651525, 10.679329], [5.68812, 7.741264, 10.023437], [4.42353, 2.33905, 9.601147], [5.68812, 4.428788, 8.945255], [4.42353, 6.461857, 8.199358], [5.68812, 1.106497, 7.755652], [4.42353, 3.153552, 7.26111], [6.95271, 4.921206, 5.681647], [5.68812, 6.985206, 6.134146], [5.68812, 2.74755, 5.157038]]}, "relaxed_by_dft_angstrom": {"symbols": ["Cu", "Cu", "Cu", "Cu", "Cu", "Cu", "Cu", "Cu", "Cu", "Cu", "Cu", "Cu", "Cu", "Cu", "Cu", "Cu", "Cu", "Cu", "Cu", "Cu", "Cu", "Cu", "Cu", "Cu", "Cu", "Cu", "Cu", "Cu", "Cu", "Cu", "Cu", "Cu", "Cu", "Cu", "Cu", "Cu", "Cu", "Cu", "Cu", "Cu", "Cu", "Cu", "Cu", "Cu", "Cu", "Cu", "Cu", "Cu", "Cu", "Cu", "Cu", "Cu", "Cu", "Cu", "Cu", "Cu", "Cu", "Cu", "Cu", "Cu", "Cu", "Cu", "Cu", "Cu", "Cu", "Cu", "Cu", "Cu", "Cu", "Cu", "Cu", "Cu", "Cu", "Cu", "Cu", "Cu", "Cu", "Cu", "Cu", "Cu", "Cu", "Cu", "Cu", "Cu", "Cu", "Cu", "Cu", "Cu", "Cu", "Cu", "Cu", "Cu", "Cu", "Cu", "Cu", "Cu"], "cell": [[7.587539, 0.0, 0.0], [0.0, 7.587539, 0.0], [0.0, 2.402721, 19.598203]], "positions": [[5.68812, 9.375625, 15.15162], [6.95271, 3.921961, 15.783178], [5.68812, 6.052104, 16.300645], [6.95271, 8.132839, 16.919518], [5.68812, 2.650113, 17.546011], [6.95271, 4.77967, 18.116128], [5.68812, 6.873918, 18.711357], [6.95271, 8.972831, 19.317715], [0.629761, 1.107482, 0.306869], [1.894351, 3.206395, 0.913228], [0.629761, 5.300643, 1.508456], [1.894351, 7.430201, 2.078573], [0.629761, 1.947474, 2.705067], [1.894351, 4.02821, 3.323939], [0.629761, 6.158352, 3.841406], [1.894351, 0.704688, 4.472964], [6.95271, 7.332763, 14.467547], [6.95271, 3.095107, 13.490438], [5.68812, 5.159107, 13.942937], [0.629761, 6.926762, 12.363475], [6.95271, 8.973816, 11.868933], [0.629761, 3.618457, 11.425226], [6.95271, 5.651525, 10.679329], [0.629761, 7.741264, 10.023437], [6.95271, 2.33905, 9.601147], [0.629761, 4.428788, 8.945255], [6.95271, 6.461857, 8.199358], [0.629761, 1.106497, 7.755652], [6.95271, 3.153552, 7.26111], [1.894351, 4.921206, 5.681647], [0.629761, 6.985206, 6.134146], [0.629761, 2.74755, 5.157038], [0.629761, 9.375625, 15.15162], [1.894351, 3.921961, 15.783178], [0.629761, 6.052104, 16.300645], [1.894351, 8.132839, 16.919518], [0.629761, 2.650113, 17.546011], [1.894351, 4.77967, 18.116128], [0.629761, 6.873918, 18.711357], [1.894351, 8.972831, 19.317715], [3.15894, 1.107482, 0.306869], [4.42353, 3.206395, 0.913228], [3.15894, 5.300643, 1.508456], [4.42353, 7.430201, 2.078573], [3.15894, 1.947474, 2.705067], [4.42353, 4.02821, 3.323939], [3.15894, 6.158352, 3.841406], [4.42353, 0.704688, 4.472964], [1.894351, 7.332763, 14.467547], [1.894351, 3.095107, 13.490438], [0.629761, 5.159107, 13.942937], [3.15894, 6.926762, 12.363475], [1.894351, 8.973816, 11.868933], [3.15894, 3.618457, 11.425226], [1.894351, 5.651525, 10.679329], [3.15894, 7.741264, 10.023437], [1.894351, 2.33905, 9.601147], [3.15894, 4.428788, 8.945255], [1.894351, 6.461857, 8.199358], [3.15894, 1.106497, 7.755652], [1.894351, 3.153552, 7.26111], [4.42353, 4.921206, 5.681647], [3.15894, 6.985206, 6.134146], [3.15894, 2.74755, 5.157038], [3.15894, 9.375625, 15.15162], [4.42353, 3.921961, 15.783178], [3.15894, 6.052104, 16.300645], [4.42353, 8.132839, 16.919518], [3.15894, 2.650113, 17.546011], [4.42353, 4.77967, 18.116128], [3.15894, 6.873918, 18.711357], [4.42353, 8.972831, 19.317715], [5.68812, 1.107482, 0.306869], [6.95271, 3.206395, 0.913228], [5.68812, 5.300643, 1.508456], [6.95271, 7.430201, 2.078573], [5.68812, 1.947474, 2.705067], [6.95271, 4.02821, 3.323939], [5.68812, 6.158352, 3.841406], [6.95271, 0.704688, 4.472964], [4.42353, 7.332763, 14.467547], [4.42353, 3.095107, 13.490438], [3.15894, 5.159107, 13.942937], [5.68812, 6.926762, 12.363475], [4.42353, 8.973816, 11.868933], [5.68812, 3.618457, 11.425226], [4.42353, 5.651525, 10.679329], [5.68812, 7.741264, 10.023437], [4.42353, 2.33905, 9.601147], [5.68812, 4.428788, 8.945255], [4.42353, 6.461857, 8.199358], [5.68812, 1.106497, 7.755652], [4.42353, 3.153552, 7.26111], [6.95271, 4.921206, 5.681647], [5.68812, 6.985206, 6.134146], [5.68812, 2.74755, 5.157038]]}}, {"cell": "Σ9(221) tilt boundary with one Sr", "site": "in place of one Cu, 0.8 Å from site 3, with like sites only 2.53 Å apart, 17 neighbours at 2.76–3.51 Å and the next at 3.91", "energy_from_the_grain_eV": -1.943, "k_mesh": [4, 4, 2], "energy_eV": -633515.2813575345, "stress_GPa": [[-1.4769, -0.0, -0.0], [-0.0, -3.0092, -0.4275], [-0.0, -0.4275, -3.7592]], "total_site_moment_bohr_magnetons": 0.0, "start_made_by": "relaxation in the learned potential PET-OMat", "start_angstrom": {"symbols": ["Cu", "Cu", "Cu", "Cu", "Cu", "Cu", "Cu", "Cu", "Cu", "Cu", "Cu", "Cu", "Cu", "Cu", "Cu", "Cu", "Cu", "Cu", "Cu", "Cu", "Cu", "Cu", "Cu", "Cu", "Cu", "Cu", "Cu", "Cu", "Cu", "Cu", "Cu", "Cu", "Cu", "Cu", "Cu", "Cu", "Cu", "Cu", "Cu", "Cu", "Cu", "Cu", "Cu", "Cu", "Cu", "Cu", "Cu", "Cu", "Cu", "Cu", "Cu", "Cu", "Cu", "Cu", "Cu", "Cu", "Cu", "Cu", "Cu", "Cu", "Cu", "Cu", "Cu", "Cu", "Cu", "Cu", "Cu", "Cu", "Cu", "Cu", "Cu", "Cu", "Cu", "Cu", "Cu", "Cu", "Cu", "Cu", "Cu", "Cu", "Cu", "Cu", "Cu", "Cu", "Sr", "Cu", "Cu", "Cu", "Cu", "Cu", "Cu", "Cu", "Cu", "Cu", "Cu", "Cu"], "cell": [[7.587539, 0.0, 0.0], [0.0, 7.587539, 0.0], [0.0, 2.402721, 19.598203]], "positions": [[5.702717, 9.454724, 15.281644], [6.975942, 3.921393, 15.872729], [5.706024, 6.091229, 16.53052], [6.975142, 8.172339, 16.932672], [5.685095, 2.696384, 17.625455], [6.973669, 4.789565, 18.192119], [5.691971, 6.915353, 18.805321], [6.952097, 8.990453, 19.349729], [0.630704, 1.103975, 0.353916], [1.890216, 3.220263, 0.944321], [0.630704, 5.311877, 1.510401], [1.896279, 7.425868, 2.112585], [0.630704, 1.942381, 2.710166], [1.893286, 4.039286, 3.319358], [0.630704, 6.133916, 3.842259], [1.893709, 0.694419, 4.484073], [6.95655, 7.508854, 14.368003], [6.847428, 3.229357, 13.434701], [5.8448, 5.316857, 14.320682], [0.630704, 6.802504, 12.280615], [7.043441, 8.918179, 11.850438], [0.630704, 3.577886, 11.382382], [6.980475, 5.602971, 10.497891], [0.630704, 7.680413, 9.968856], [6.975889, 2.228794, 9.515154], [0.630704, 4.317676, 8.805006], [6.958431, 6.39694, 8.137483], [0.630704, 0.997633, 7.710086], [6.957554, 2.989574, 7.163735], [1.899069, 4.881147, 5.721409], [0.630704, 6.929838, 6.089955], [0.630704, 2.751526, 5.082096], [0.630704, 9.494343, 15.082341], [1.873005, 3.921393, 15.872729], [0.630704, 6.102391, 16.289714], [1.873805, 8.172339, 16.932672], [0.630704, 2.652367, 17.593933], [1.875278, 4.789565, 18.192119], [0.630704, 6.896555, 18.720645], [1.89685, 8.990453, 19.349729], [3.156609, 1.121802, 0.369239], [4.424474, 3.222468, 0.96596], [3.159823, 5.318221, 1.550555], [4.424474, 7.434705, 2.129946], [3.157869, 1.948118, 2.722146], [4.424474, 4.042694, 3.339063], [3.160471, 6.140586, 3.871179], [4.424474, 0.70016, 4.491312], [1.892397, 7.508854, 14.368003], [2.00152, 3.229357, 13.434701], [0.630704, 5.202114, 14.006244], [3.103282, 6.622531, 12.338342], [1.805506, 8.918179, 11.850438], [3.029732, 3.56558, 11.107855], [1.868472, 5.602971, 10.497891], [3.16459, 7.698458, 10.080855], [1.873059, 2.228794, 9.515154], [3.161094, 4.353786, 8.7234], [1.890516, 6.39694, 8.137483], [3.157633, 0.997854, 7.785305], [1.891393, 2.989574, 7.163735], [4.424474, 4.886241, 5.750771], [3.161992, 6.958513, 6.117232], [3.156622, 2.754268, 5.086213], [3.14623, 9.454724, 15.281644], [4.424474, 3.942584, 15.791665], [3.142923, 6.091229, 16.53052], [4.424474, 8.195314, 17.031765], [3.163852, 2.696384, 17.625455], [4.424474, 4.789751, 18.211042], [3.156977, 6.915353, 18.805321], [4.424474, 9.009058, 19.388154], [5.692339, 1.121802, 0.369239], [6.958732, 3.220263, 0.944321], [5.689124, 5.318221, 1.550555], [6.952668, 7.425868, 2.112585], [5.691079, 1.948118, 2.722146], [6.955661, 4.039286, 3.319358], [5.688476, 6.140586, 3.871179], [6.955239, 0.694419, 4.484073], [4.424474, 7.261828, 14.733254], [4.424474, 4.515725, 12.724576], [3.004147, 5.316857, 14.320682], [5.745665, 6.622531, 12.338342], [4.424474, 9.174325, 12.668767], [5.819215, 3.56558, 11.107855], [4.424474, 5.572817, 10.4984], [5.684357, 7.698458, 10.080855], [4.424474, 2.255714, 9.537353], [5.687853, 4.353786, 8.7234], [4.424474, 6.434496, 8.177981], [5.691315, 0.997854, 7.785305], [4.424474, 2.966588, 7.155594], [6.949878, 4.881147, 5.721409], [5.686955, 6.958513, 6.117232], [5.692325, 2.754268, 5.086213]]}, "relaxed_by_dft_angstrom": {"symbols": ["Cu", "Cu", "Cu", "Cu", "Cu", "Cu", "Cu", "Cu", "Cu", "Cu", "Cu", "Cu", "Cu", "Cu", "Cu", "Cu", "Cu", "Cu", "Cu", "Cu", "Cu", "Cu", "Cu", "Cu", "Cu", "Cu", "Cu", "Cu", "Cu", "Cu", "Cu", "Cu", "Cu", "Cu", "Cu", "Cu", "Cu", "Cu", "Cu", "Cu", "Cu", "Cu", "Cu", "Cu", "Cu", "Cu", "Cu", "Cu", "Cu", "Cu", "Cu", "Cu", "Cu", "Cu", "Cu", "Cu", "Cu", "Cu", "Cu", "Cu", "Cu", "Cu", "Cu", "Cu", "Cu", "Cu", "Cu", "Cu", "Cu", "Cu", "Cu", "Cu", "Cu", "Cu", "Cu", "Cu", "Cu", "Cu", "Cu", "Cu", "Cu", "Cu", "Cu", "Cu", "Sr", "Cu", "Cu", "Cu", "Cu", "Cu", "Cu", "Cu", "Cu", "Cu", "Cu", "Cu"], "cell": [[7.587539, 0.0, 0.0], [0.0, 7.587539, 0.0], [0.0, 2.402721, 19.598203]], "positions": [[5.708744, 9.456609, 15.288936], [6.97554, 3.922205, 15.868866], [5.70881, 6.093783, 16.519458], [6.974636, 8.176596, 16.942422], [5.686883, 2.698202, 17.628997], [6.971398, 4.793761, 18.193007], [5.692994, 6.918895, 18.800253], [6.952486, 8.995372, 19.353875], [0.630704, 1.104527, 0.352194], [1.892368, 3.22008, 0.945512], [0.630704, 5.312472, 1.511428], [1.897242, 7.427438, 2.115206], [0.630704, 1.940736, 2.70856], [1.892545, 4.040312, 3.316796], [0.630704, 6.13664, 3.844002], [1.892544, 0.690892, 4.485455], [6.952959, 7.484431, 14.407949], [6.885299, 3.232907, 13.42672], [5.822226, 5.294171, 14.30952], [0.630704, 6.810048, 12.294908], [7.04294, 8.915721, 11.83807], [0.630704, 3.558152, 11.344057], [6.979097, 5.604145, 10.509148], [0.630704, 7.674205, 9.97162], [6.973275, 2.219662, 9.506374], [0.630704, 4.314909, 8.817419], [6.957291, 6.395557, 8.146954], [0.630704, 0.99006, 7.711962], [6.960534, 2.989062, 7.164847], [1.898411, 4.874474, 5.707318], [0.630704, 6.918873, 6.095126], [0.630704, 2.751331, 5.076386], [0.630704, 9.484807, 15.096361], [1.873408, 3.922205, 15.868866], [0.630704, 6.098844, 16.315463], [1.874312, 8.176596, 16.942422], [0.630704, 2.658114, 17.591279], [1.877549, 4.793761, 18.193007], [0.630704, 6.899457, 18.729304], [1.896461, 8.995372, 19.353875], [3.157417, 1.124781, 0.369552], [4.424474, 3.224165, 0.964905], [3.159643, 5.319086, 1.549192], [4.424474, 7.435913, 2.131939], [3.158627, 1.946546, 2.725494], [4.424474, 4.044417, 3.335233], [3.160784, 6.142482, 3.872392], [4.424474, 0.696846, 4.49512], [1.895988, 7.484431, 14.407949], [1.963649, 3.232907, 13.42672], [0.630704, 5.226939, 14.03852], [3.094522, 6.638182, 12.345015], [1.806008, 8.915721, 11.83807], [3.027547, 3.564145, 11.092417], [1.86985, 5.604145, 10.509148], [3.162258, 7.697782, 10.071869], [1.875673, 2.219662, 9.506374], [3.161903, 4.354426, 8.721651], [1.891656, 6.395557, 8.146954], [3.159589, 0.996847, 7.778072], [1.888413, 2.989062, 7.164847], [4.424474, 4.882407, 5.737096], [3.159677, 6.948336, 6.119918], [3.155961, 2.756786, 5.081579], [3.140204, 9.456609, 15.288936], [4.424474, 3.939047, 15.817213], [3.140137, 6.093783, 16.519458], [4.424474, 8.197379, 17.030262], [3.162064, 2.698202, 17.628997], [4.424474, 4.798825, 18.209736], [3.155953, 6.918895, 18.800253], [4.424474, 9.011345, 19.389886], [5.69153, 1.124781, 0.369552], [6.956579, 3.22008, 0.945512], [5.689304, 5.319086, 1.549192], [6.951705, 7.427438, 2.115206], [5.69032, 1.946546, 2.725494], [6.956402, 4.040312, 3.316796], [5.688163, 6.142482, 3.872392], [6.956403, 0.690892, 4.485455], [4.424474, 7.263241, 14.731009], [4.424474, 4.547151, 12.678413], [3.026722, 5.294171, 14.30952], [5.754425, 6.638182, 12.345015], [4.424474, 9.191673, 12.681127], [5.821401, 3.564145, 11.092417], [4.424474, 5.583391, 10.491114], [5.68669, 7.697782, 10.071869], [4.424474, 2.258143, 9.522123], [5.687045, 4.354426, 8.721651], [4.424474, 6.438652, 8.178693], [5.689358, 0.996847, 7.778072], [4.424474, 2.969132, 7.150773], [6.950536, 4.874474, 5.707318], [5.68927, 6.948336, 6.119918], [5.692987, 2.756786, 5.081579]]}}, {"cell": "Σ9(221) tilt boundary with one Sr", "site": "interstitial, with like sites only 2.06 Å apart, 20 neighbours at 2.73–3.67 Å and the next at 3.91", "energy_from_the_grain_eV": -1.918, "k_mesh": [4, 4, 2], "energy_eV": -640145.8907638869, "stress_GPa": [[-1.3964, 0.2923, -0.6884], [0.2923, -5.6517, -0.8177], [-0.6884, -0.8177, -6.9266]], "total_site_moment_bohr_magnetons": 0.0, "start_made_by": "relaxation in the learned potential PET-OMat", "start_angstrom": {"symbols": ["Cu", "Cu", "Cu", "Cu", "Cu", "Cu", "Cu", "Cu", "Cu", "Cu", "Cu", "Cu", "Cu", "Cu", "Cu", "Cu", "Cu", "Cu", "Cu", "Cu", "Cu", "Cu", "Cu", "Cu", "Cu", "Cu", "Cu", "Cu", "Cu", "Cu", "Cu", "Cu", "Cu", "Cu", "Cu", "Cu", "Cu", "Cu", "Cu", "Cu", "Cu", "Cu", "Cu", "Cu", "Cu", "Cu", "Cu", "Cu", "Cu", "Cu", "Cu", "Cu", "Cu", "Cu", "Cu", "Cu", "Cu", "Cu", "Cu", "Cu", "Cu", "Cu", "Cu", "Cu", "Cu", "Cu", "Cu", "Cu", "Cu", "Cu", "Cu", "Cu", "Cu", "Cu", "Cu", "Cu", "Cu", "Cu", "Cu", "Cu", "Cu", "Cu", "Cu", "Cu", "Cu", "Cu", "Cu", "Cu", "Cu", "Cu", "Cu", "Cu", "Cu", "Cu", "Cu", "Cu", "Sr"], "cell": [[7.587539, 0.0, 0.0], [0.0, 7.587539, 0.0], [0.0, 2.402721, 19.598203]], "positions": [[5.924708, 9.57325, 15.358859], [7.096685, 4.005521, 16.201267], [5.88541, 6.092713, 16.539012], [7.08416, 8.193659, 17.065131], [5.753695, 2.681564, 17.709608], [7.047099, 4.860216, 18.366931], [5.759483, 6.936923, 18.833081], [7.012973, 9.006465, 19.440003], [0.682303, 1.141881, 0.461171], [1.929234, 3.235328, 0.973884], [0.655842, 5.317192, 1.564219], [1.909268, 7.432922, 2.150796], [0.626117, 1.946292, 2.772281], [1.87746, 4.026444, 3.334875], [0.614191, 6.138881, 3.854694], [1.850409, 0.68403, 4.512985], [6.839801, 7.422933, 14.618158], [7.613365, 1.810546, 13.428918], [4.730036, 5.980776, 14.501013], [0.451999, 7.05292, 12.37204], [6.557617, 8.921186, 11.523163], [0.439426, 3.388543, 11.164881], [6.810142, 5.602354, 10.589154], [0.456446, 7.662548, 9.9386], [6.767387, 2.260112, 9.371854], [0.501581, 4.380819, 8.859361], [6.840285, 6.399416, 8.118563], [0.457709, 1.037096, 7.630985], [6.836835, 3.111829, 7.162837], [1.857574, 4.868683, 5.674267], [0.585157, 6.901545, 6.103384], [0.561048, 2.730266, 5.117537], [0.801145, 9.632872, 15.5499], [2.021145, 4.034678, 15.937802], [0.785135, 6.182314, 16.239687], [2.045233, 8.181735, 17.037606], [0.755581, 2.709023, 17.81399], [1.963366, 4.857179, 18.218391], [0.716033, 6.927703, 18.784778], [1.973391, 8.984334, 19.435053], [3.197779, 1.138526, 0.38851], [4.460325, 3.219716, 0.974217], [3.192232, 5.303895, 1.553982], [4.427444, 7.437989, 2.132325], [3.151465, 1.940732, 2.742216], [4.406166, 4.018046, 3.333235], [3.141619, 6.131986, 3.841213], [4.376565, 0.681981, 4.510607], [1.851982, 7.88154, 14.339207], [2.239766, 3.066674, 13.49228], [2.275171, 5.565967, 14.175163], [2.971384, 6.961119, 12.315597], [1.717341, 8.982295, 11.739873], [2.922692, 3.456012, 11.10539], [1.706409, 5.575002, 10.71193], [2.965851, 7.672284, 9.913806], [1.725051, 2.195401, 9.409922], [2.996779, 4.381756, 8.807531], [1.768164, 6.409405, 8.159336], [2.999704, 1.040451, 7.603972], [1.752977, 3.081382, 7.181381], [4.384409, 4.879326, 5.655786], [3.089823, 6.897495, 6.084482], [3.085737, 2.725298, 5.113595], [3.297544, 9.599197, 15.401194], [4.584098, 4.009761, 15.831425], [3.270358, 6.126748, 16.422428], [4.564484, 8.167477, 16.947562], [3.257075, 2.715011, 17.692194], [4.506167, 4.818233, 18.205846], [3.252761, 6.912054, 18.78796], [4.480654, 8.99637, 19.398323], [5.725016, 1.129842, 0.413315], [6.985944, 3.245857, 1.034189], [5.707386, 5.321382, 1.569868], [6.960371, 7.440868, 2.160401], [5.681215, 1.937715, 2.760107], [6.931603, 4.031209, 3.355202], [5.664839, 6.142132, 3.845851], [6.910657, 0.684899, 4.528432], [4.426998, 8.159992, 13.978168], [4.787466, 2.830886, 13.46844], [3.953185, 4.82347, 12.668594], [5.513859, 6.836877, 12.273484], [4.162839, 8.968237, 11.653578], [5.482042, 3.541662, 11.164485], [4.250076, 5.637521, 10.469194], [5.489725, 7.648693, 9.822022], [4.260961, 2.235374, 9.399336], [5.554063, 4.392892, 8.794649], [4.290135, 6.391943, 8.084121], [5.523356, 1.068787, 7.564142], [4.281366, 3.105211, 7.169518], [6.915484, 4.888117, 5.662423], [5.633532, 6.897579, 6.088055], [5.615246, 2.725336, 5.122298], [7.153587, 4.631586, 13.551486]]}, "relaxed_by_dft_angstrom": {"symbols": ["Cu", "Cu", "Cu", "Cu", "Cu", "Cu", "Cu", "Cu", "Cu", "Cu", "Cu", "Cu", "Cu", "Cu", "Cu", "Cu", "Cu", "Cu", "Cu", "Cu", "Cu", "Cu", "Cu", "Cu", "Cu", "Cu", "Cu", "Cu", "Cu", "Cu", "Cu", "Cu", "Cu", "Cu", "Cu", "Cu", "Cu", "Cu", "Cu", "Cu", "Cu", "Cu", "Cu", "Cu", "Cu", "Cu", "Cu", "Cu", "Cu", "Cu", "Cu", "Cu", "Cu", "Cu", "Cu", "Cu", "Cu", "Cu", "Cu", "Cu", "Cu", "Cu", "Cu", "Cu", "Cu", "Cu", "Cu", "Cu", "Cu", "Cu", "Cu", "Cu", "Cu", "Cu", "Cu", "Cu", "Cu", "Cu", "Cu", "Cu", "Cu", "Cu", "Cu", "Cu", "Cu", "Cu", "Cu", "Cu", "Cu", "Cu", "Cu", "Cu", "Cu", "Cu", "Cu", "Cu", "Sr"], "cell": [[7.587539, 0.0, 0.0], [0.0, 7.587539, 0.0], [0.0, 2.402721, 19.598203]], "positions": [[5.919104, 9.571086, 15.360979], [7.091316, 4.007628, 16.200648], [5.889419, 6.097688, 16.537355], [7.086455, 8.197672, 17.066553], [5.75448, 2.686083, 17.709809], [7.050977, 4.865654, 18.362589], [5.759191, 6.940633, 18.832345], [7.011901, 9.010567, 19.440282], [0.682131, 1.143039, 0.460056], [1.927386, 3.236756, 0.974358], [0.65418, 5.31772, 1.56508], [1.909657, 7.431862, 2.152759], [0.6272, 1.944726, 2.771565], [1.879162, 4.026754, 3.334064], [0.617615, 6.138494, 3.859727], [1.854616, 0.682064, 4.512697], [6.835916, 7.432517, 14.619646], [7.608843, 1.799272, 13.431621], [4.754483, 5.968302, 14.495296], [0.436346, 7.063831, 12.349683], [6.550201, 8.9352, 11.526472], [0.434621, 3.39311, 11.13936], [6.804166, 5.605064, 10.578635], [0.449835, 7.674487, 9.936643], [6.761627, 2.261487, 9.36858], [0.496683, 4.379038, 8.847324], [6.839246, 6.403572, 8.124863], [0.450288, 1.032557, 7.635215], [6.829817, 3.103106, 7.158997], [1.868887, 4.863369, 5.671683], [0.596291, 6.897131, 6.108839], [0.564484, 2.733845, 5.112675], [0.800951, 9.636439, 15.547559], [2.01722, 4.034693, 15.942828], [0.790129, 6.184665, 16.244701], [2.045495, 8.183516, 17.037725], [0.75324, 2.713145, 17.811262], [1.964304, 4.86288, 18.217865], [0.714792, 6.932793, 18.784581], [1.97136, 8.988208, 19.434398], [3.196672, 1.141416, 0.388571], [4.459808, 3.220305, 0.976454], [3.189714, 5.304764, 1.554015], [4.429465, 7.436996, 2.130404], [3.15264, 1.938683, 2.742635], [4.407251, 4.018242, 3.33195], [3.145813, 6.130706, 3.843859], [4.381107, 0.677241, 4.505178], [1.831372, 7.878251, 14.32945], [2.255859, 3.043395, 13.493237], [2.31738, 5.574022, 14.202692], [2.957103, 6.951714, 12.311661], [1.707278, 8.986118, 11.735111], [2.91352, 3.463623, 11.104768], [1.699055, 5.581716, 10.687575], [2.964898, 7.674485, 9.917134], [1.724941, 2.196848, 9.406041], [2.996343, 4.378126, 8.805147], [1.770621, 6.41086, 8.168705], [2.994755, 1.033888, 7.60746], [1.749735, 3.073134, 7.179833], [4.39505, 4.873239, 5.655852], [3.098038, 6.892377, 6.086126], [3.089665, 2.726424, 5.109419], [3.296867, 9.598887, 15.405181], [4.583194, 4.009133, 15.837065], [3.283745, 6.126724, 16.428313], [4.563806, 8.175792, 16.960643], [3.254425, 2.719371, 17.693412], [4.507625, 4.822404, 18.208913], [3.25185, 6.915733, 18.791078], [4.480118, 8.999869, 19.39947], [5.726735, 1.133896, 0.411134], [6.984918, 3.247188, 1.032739], [5.706843, 5.321255, 1.571232], [6.960899, 7.439701, 2.16313], [5.68411, 1.934528, 2.760548], [6.933036, 4.031319, 3.354562], [5.668156, 6.140612, 3.850358], [6.91646, 0.68255, 4.532135], [4.402787, 8.143839, 13.990792], [4.796315, 2.819337, 13.465102], [3.950701, 4.814954, 12.672995], [5.503042, 6.844918, 12.267787], [4.152552, 8.969023, 11.663098], [5.473797, 3.54306, 11.155714], [4.244545, 5.633134, 10.472128], [5.485318, 7.651623, 9.830489], [4.254946, 2.233897, 9.403943], [5.550422, 4.391824, 8.792617], [4.290531, 6.395544, 8.092066], [5.516287, 1.059337, 7.574733], [4.278883, 3.096111, 7.171255], [6.925954, 4.884761, 5.661805], [5.641028, 6.895125, 6.090311], [5.616242, 2.726824, 5.116026], [7.189163, 4.632387, 13.543203]]}}, {"cell": "Σ9(221) tilt boundary with one Sr", "site": "in place of one Cu, 0.8 Å from site 4, with like sites only 2.53 Å apart, 17 neighbours at 2.76–3.49 Å and the next at 4.00", "energy_from_the_grain_eV": -1.902, "k_mesh": [4, 4, 2], "energy_eV": -633515.1992257987, "stress_GPa": [[-1.4977, -0.0, -0.0], [-0.0, -2.6092, 0.1314], [-0.0, 0.1314, -4.0576]], "total_site_moment_bohr_magnetons": 0.0, "start_made_by": "relaxation in the learned potential PET-OMat", "start_angstrom": {"symbols": ["Cu", "Cu", "Cu", "Cu", "Cu", "Cu", "Cu", "Cu", "Cu", "Cu", "Cu", "Cu", "Cu", "Cu", "Cu", "Cu", "Cu", "Cu", "Cu", "Cu", "Cu", "Cu", "Cu", "Cu", "Cu", "Cu", "Cu", "Cu", "Cu", "Cu", "Cu", "Cu", "Cu", "Cu", "Cu", "Cu", "Cu", "Cu", "Cu", "Cu", "Cu", "Cu", "Cu", "Cu", "Cu", "Cu", "Cu", "Cu", "Cu", "Cu", "Cu", "Cu", "Cu", "Cu", "Cu", "Cu", "Cu", "Cu", "Cu", "Cu", "Cu", "Sr", "Cu", "Cu", "Cu", "Cu", "Cu", "Cu", "Cu", "Cu", "Cu", "Cu", "Cu", "Cu", "Cu", "Cu", "Cu", "Cu", "Cu", "Cu", "Cu", "Cu", "Cu", "Cu", "Cu", "Cu", "Cu", "Cu", "Cu", "Cu", "Cu", "Cu", "Cu", "Cu", "Cu", "Cu"], "cell": [[7.587539, 0.0, 0.0], [0.0, 7.587539, 0.0], [0.0, 2.402721, 19.598203]], "positions": [[5.689763, 9.40132, 15.145306], [6.958239, 3.947179, 15.807344], [5.691022, 6.090223, 16.313227], [6.95402, 8.170288, 16.902398], [5.689518, 2.676311, 17.53089], [6.954931, 4.815554, 18.102375], [5.691263, 6.918665, 18.682752], [6.951388, 9.010211, 19.283032], [0.630704, 1.146863, 0.275179], [1.889335, 3.258554, 0.855623], [0.630704, 5.357454, 1.44213], [1.899553, 7.462802, 2.02119], [0.630704, 2.010118, 2.647506], [1.87968, 4.116257, 3.228868], [0.630704, 6.210749, 3.779278], [1.869079, 0.711621, 4.356126], [6.961913, 7.365216, 14.47811], [6.957471, 3.144486, 13.529532], [5.688862, 5.167562, 14.024786], [0.630704, 6.897661, 12.3658], [6.969872, 8.961067, 12.000993], [0.630704, 3.638278, 11.483943], [6.972559, 5.627518, 10.681547], [0.630704, 7.726949, 10.039611], [6.980459, 2.355533, 9.716008], [0.630704, 4.355747, 8.879126], [6.944254, 6.360642, 8.165993], [0.630704, 1.10008, 7.814689], [6.868579, 3.071163, 7.211604], [1.809743, 4.973647, 5.625328], [0.630704, 7.068255, 6.106781], [0.630704, 2.771531, 5.130344], [0.630704, 9.404701, 15.14936], [1.890708, 3.947179, 15.807344], [0.630704, 6.086285, 16.301035], [1.894927, 8.170288, 16.902398], [0.630704, 2.678657, 17.536957], [1.894016, 4.815554, 18.102375], [0.630704, 6.917838, 18.672267], [1.897559, 9.010211, 19.283032], [3.162592, 1.137415, 0.257131], [4.424474, 3.258998, 0.842183], [3.160994, 5.347712, 1.469717], [4.424474, 7.438245, 2.030003], [3.157134, 1.986263, 2.571969], [4.424474, 4.088361, 3.24511], [3.164165, 6.186813, 3.862392], [4.424474, 0.725805, 4.312756], [1.887034, 7.365216, 14.47811], [1.891476, 3.144486, 13.529532], [0.630704, 5.189937, 13.980086], [3.14737, 6.863246, 12.442313], [1.879075, 8.961067, 12.000993], [3.159162, 3.592875, 11.493822], [1.876389, 5.627518, 10.681547], [3.134954, 7.736423, 10.252682], [1.868488, 2.355533, 9.716008], [3.153296, 4.361537, 9.062717], [1.904693, 6.360642, 8.165993], [3.016851, 1.022983, 8.09687], [1.980368, 3.071163, 7.211604], [4.424474, 4.697566, 6.45273], [3.112483, 7.242746, 6.150316], [3.025116, 2.787396, 4.872528], [3.159184, 9.40132, 15.145306], [4.424474, 3.943059, 15.814324], [3.157925, 6.090223, 16.313227], [4.424474, 8.170871, 16.907378], [3.159429, 2.676311, 17.53089], [4.424474, 4.817106, 18.098437], [3.157684, 6.918665, 18.682752], [4.424474, 9.004481, 19.28705], [5.686355, 1.137415, 0.257131], [6.959612, 3.258554, 0.855623], [5.687953, 5.347712, 1.469717], [6.949394, 7.462802, 2.02119], [5.691813, 1.986263, 2.571969], [6.969267, 4.116257, 3.228868], [5.684782, 6.186813, 3.862392], [6.979868, 0.711621, 4.356126], [4.424474, 7.359132, 14.49254], [4.424474, 3.146977, 13.536305], [3.160085, 5.167562, 14.024786], [5.701577, 6.863246, 12.442313], [4.424474, 8.944373, 12.037073], [5.689785, 3.592875, 11.493822], [4.424474, 5.608342, 10.772625], [5.713993, 7.736423, 10.252682], [4.424474, 2.315253, 9.681094], [5.695651, 4.361537, 9.062717], [4.424474, 6.616327, 8.472129], [5.832096, 1.022983, 8.09687], [4.424474, 1.790767, 6.47204], [7.039204, 4.973647, 5.625328], [5.736464, 7.242746, 6.150316], [5.823831, 2.787396, 4.872528]]}, "relaxed_by_dft_angstrom": {"symbols": ["Cu", "Cu", "Cu", "Cu", "Cu", "Cu", "Cu", "Cu", "Cu", "Cu", "Cu", "Cu", "Cu", "Cu", "Cu", "Cu", "Cu", "Cu", "Cu", "Cu", "Cu", "Cu", "Cu", "Cu", "Cu", "Cu", "Cu", "Cu", "Cu", "Cu", "Cu", "Cu", "Cu", "Cu", "Cu", "Cu", "Cu", "Cu", "Cu", "Cu", "Cu", "Cu", "Cu", "Cu", "Cu", "Cu", "Cu", "Cu", "Cu", "Cu", "Cu", "Cu", "Cu", "Cu", "Cu", "Cu", "Cu", "Cu", "Cu", "Cu", "Cu", "Sr", "Cu", "Cu", "Cu", "Cu", "Cu", "Cu", "Cu", "Cu", "Cu", "Cu", "Cu", "Cu", "Cu", "Cu", "Cu", "Cu", "Cu", "Cu", "Cu", "Cu", "Cu", "Cu", "Cu", "Cu", "Cu", "Cu", "Cu", "Cu", "Cu", "Cu", "Cu", "Cu", "Cu", "Cu"], "cell": [[7.587539, 0.0, 0.0], [0.0, 7.587539, 0.0], [0.0, 2.402721, 19.598203]], "positions": [[5.69156, 9.40747, 15.143155], [6.958133, 3.9508, 15.805944], [5.690789, 6.092776, 16.311248], [6.953615, 8.175443, 16.902484], [5.689997, 2.679542, 17.525617], [6.953371, 4.819067, 18.105167], [5.690795, 6.919707, 18.680323], [6.950171, 9.011913, 19.283206], [0.630704, 1.145186, 0.274299], [1.888183, 3.257661, 0.858784], [0.630704, 5.35956, 1.44091], [1.900978, 7.463275, 2.023643], [0.630704, 2.003442, 2.649938], [1.880978, 4.115823, 3.225957], [0.630704, 6.210699, 3.779779], [1.869573, 0.704059, 4.364543], [6.961539, 7.365596, 14.48642], [6.960181, 3.153319, 13.527428], [5.688346, 5.173491, 14.02591], [0.630704, 6.905823, 12.374189], [6.96915, 8.968033, 11.99705], [0.630704, 3.629989, 11.469935], [6.972167, 5.629175, 10.692609], [0.630704, 7.729832, 10.058503], [6.979259, 2.351683, 9.710598], [0.630704, 4.363334, 8.898449], [6.941827, 6.373428, 8.194058], [0.630704, 1.077861, 7.835468], [6.896844, 3.069223, 7.214244], [1.809841, 4.96889, 5.615026], [0.630704, 7.055064, 6.118173], [0.630704, 2.782353, 5.107346], [0.630704, 9.411525, 15.152029], [1.890814, 3.9508, 15.805944], [0.630704, 6.088249, 16.305557], [1.895332, 8.175443, 16.902484], [0.630704, 2.681903, 17.536686], [1.895576, 4.819067, 18.105167], [0.630704, 6.920874, 18.671612], [1.898776, 9.011913, 19.283206], [3.162561, 1.136467, 0.25327], [4.424474, 3.255394, 0.838809], [3.162113, 5.344331, 1.464917], [4.424474, 7.434629, 2.023809], [3.157792, 1.980299, 2.569905], [4.424474, 4.079909, 3.236788], [3.16147, 6.181871, 3.856197], [4.424474, 0.708151, 4.304048], [1.887409, 7.365596, 14.48642], [1.888766, 3.153319, 13.527428], [0.630704, 5.197404, 13.989754], [3.146542, 6.873007, 12.443655], [1.879797, 8.968033, 11.99705], [3.158411, 3.59058, 11.488536], [1.87678, 5.629175, 10.692609], [3.133155, 7.737289, 10.247003], [1.869688, 2.351683, 9.710598], [3.148388, 4.363862, 9.072794], [1.90712, 6.373428, 8.194058], [3.032783, 1.0358, 8.088301], [1.952103, 3.069223, 7.214244], [4.424474, 4.680146, 6.46511], [3.104512, 7.227582, 6.155739], [3.023641, 2.781303, 4.865519], [3.157387, 9.40747, 15.143155], [4.424474, 3.943771, 15.807414], [3.158158, 6.092776, 16.311248], [4.424474, 8.176502, 16.904092], [3.15895, 2.679542, 17.525617], [4.424474, 4.818719, 18.093584], [3.158152, 6.919707, 18.680323], [4.424474, 9.006137, 19.282528], [5.686386, 1.136467, 0.25327], [6.960764, 3.257661, 0.858784], [5.686834, 5.344331, 1.464917], [6.94797, 7.463275, 2.023643], [5.691155, 1.980299, 2.569905], [6.967969, 4.115823, 3.225957], [5.687477, 6.181871, 3.856197], [6.979374, 0.704059, 4.364543], [4.424474, 7.363647, 14.4944], [4.424474, 3.149576, 13.531565], [3.160601, 5.173491, 14.02591], [5.702405, 6.873007, 12.443655], [4.424474, 8.949574, 12.024931], [5.690536, 3.59058, 11.488536], [4.424474, 5.611558, 10.776814], [5.715792, 7.737289, 10.247003], [4.424474, 2.318474, 9.690094], [5.700559, 4.363862, 9.072794], [4.424474, 6.610255, 8.477377], [5.816165, 1.0358, 8.088301], [4.424474, 1.754157, 6.43636], [7.039106, 4.96889, 5.615026], [5.744435, 7.227582, 6.155739], [5.825306, 2.781303, 4.865519]]}}, {"cell": "Σ9(221) tilt boundary with one Sr", "site": "in place of one Cu, 0.9 Å from site 11, with like sites only 2.51 Å apart, 16 neighbours at 2.78–3.43 Å and the next at 3.85", "energy_from_the_grain_eV": -1.46, "k_mesh": [4, 4, 2], "energy_eV": -633514.740624444, "stress_GPa": [[-0.964, -0.3372, 0.6449], [-0.3372, -3.4029, -0.3064], [0.6449, -0.3064, -4.1725]], "total_site_moment_bohr_magnetons": 0.0, "start_made_by": "relaxation in the learned potential PET-OMat", "start_angstrom": {"symbols": ["Cu", "Cu", "Cu", "Cu", "Cu", "Cu", "Cu", "Cu", "Cu", "Cu", "Cu", "Cu", "Cu", "Cu", "Cu", "Cu", "Cu", "Cu", "Cu", "Cu", "Cu", "Cu", "Cu", "Cu", "Cu", "Cu", "Cu", "Cu", "Cu", "Cu", "Cu", "Cu", "Cu", "Cu", "Sr", "Cu", "Cu", "Cu", "Cu", "Cu", "Cu", "Cu", "Cu", "Cu", "Cu", "Cu", "Cu", "Cu", "Cu", "Cu", "Cu", "Cu", "Cu", "Cu", "Cu", "Cu", "Cu", "Cu", "Cu", "Cu", "Cu", "Cu", "Cu", "Cu", "Cu", "Cu", "Cu", "Cu", "Cu", "Cu", "Cu", "Cu", "Cu", "Cu", "Cu", "Cu", "Cu", "Cu", "Cu", "Cu", "Cu", "Cu", "Cu", "Cu", "Cu", "Cu", "Cu", "Cu", "Cu", "Cu", "Cu", "Cu", "Cu", "Cu", "Cu", "Cu"], "cell": [[7.587539, 0.0, 0.0], [0.0, 7.587539, 0.0], [0.0, 2.402721, 19.598203]], "positions": [[5.489346, 9.366722, 15.395081], [6.757486, 3.828782, 15.873549], [5.503352, 6.05948, 16.452548], [6.804952, 8.211747, 17.117158], [5.556652, 2.70579, 17.705629], [6.875065, 4.817531, 18.16356], [5.62159, 6.885248, 18.828944], [6.889409, 9.009068, 19.439439], [0.581992, 1.144685, 0.376401], [1.846856, 3.224894, 0.973479], [0.596053, 5.310365, 1.575089], [1.874528, 7.445606, 2.161077], [0.626986, 1.957181, 2.750401], [1.901529, 4.040248, 3.360441], [0.639411, 6.151546, 3.880961], [1.925645, 0.71004, 4.52764], [6.704687, 8.082546, 13.83316], [6.656278, 2.886607, 13.605223], [5.428089, 5.063064, 14.049811], [0.827381, 6.984787, 12.248662], [7.252201, 9.043614, 11.72564], [0.830343, 3.517965, 11.179029], [7.133981, 5.604111, 10.533758], [0.802592, 7.745384, 9.930256], [7.055239, 2.321408, 9.508593], [0.749278, 4.397148, 8.789089], [7.043618, 6.44495, 8.177969], [0.730012, 1.075713, 7.681104], [7.031095, 3.073158, 7.200335], [1.932853, 4.906356, 5.720794], [0.683337, 6.942392, 6.133449], [0.679268, 2.75894, 5.135864], [0.51835, 9.389332, 15.341602], [1.820474, 3.847998, 15.867115], [0.484406, 6.25959, 15.416412], [1.818936, 8.197502, 17.116189], [0.529853, 2.70207, 17.657577], [1.803409, 4.828576, 18.152484], [0.546923, 6.892151, 18.773226], [1.822584, 9.00369, 19.442993], [3.105636, 1.137442, 0.42269], [4.381682, 3.230716, 1.009608], [3.125073, 5.314113, 1.584738], [4.407161, 7.443852, 2.168387], [3.153837, 1.960987, 2.768986], [4.431044, 4.04883, 3.384715], [3.170114, 6.153333, 3.893551], [4.456324, 0.709578, 4.525594], [2.085465, 8.065976, 13.911175], [1.627686, 3.035047, 13.50674], [0.03013, 4.898973, 12.898724], [3.374267, 6.80814, 12.291593], [2.237508, 9.031801, 11.731308], [3.286149, 3.671827, 11.457605], [2.025845, 5.624192, 10.599099], [3.348121, 7.702348, 10.001181], [2.043255, 2.293753, 9.488945], [3.2594, 4.3733, 8.872808], [1.999276, 6.436412, 8.17774], [3.278522, 1.053138, 7.756253], [1.999763, 3.073949, 7.196566], [4.462485, 4.905689, 5.767152], [3.212083, 6.965602, 6.141608], [3.219176, 2.755475, 5.149199], [3.081612, 9.422422, 15.443196], [4.270938, 3.961217, 15.888408], [3.10513, 6.08622, 16.381025], [4.312728, 8.129619, 17.094738], [3.077507, 2.708266, 17.727439], [4.330169, 4.811744, 18.253966], [3.067446, 6.883376, 18.817453], [4.357716, 8.988729, 19.444183], [5.64069, 1.137671, 0.413541], [6.916578, 3.224316, 0.976474], [5.658572, 5.315566, 1.590861], [6.938055, 7.447772, 2.15775], [5.686567, 1.961793, 2.76703], [6.958571, 4.040488, 3.365679], [5.698189, 6.156823, 3.900523], [6.98982, 0.711113, 4.523655], [4.385009, 7.296979, 14.515638], [4.147749, 2.960974, 13.587856], [2.888387, 5.145722, 13.934926], [5.839542, 6.611185, 12.287206], [4.771359, 8.880808, 11.998406], [5.807341, 3.6413, 11.460895], [4.553604, 5.585603, 10.541039], [5.854811, 7.70965, 10.050861], [4.542452, 2.315101, 9.690797], [5.802655, 4.374135, 8.860409], [4.523598, 6.417362, 8.174961], [5.776728, 1.056843, 7.798279], [4.515678, 3.060896, 7.263484], [6.982767, 4.912213, 5.727623], [5.741395, 6.985196, 6.149613], [5.729799, 2.755973, 5.153358]]}, "relaxed_by_dft_angstrom": {"symbols": ["Cu", "Cu", "Cu", "Cu", "Cu", "Cu", "Cu", "Cu", "Cu", "Cu", "Cu", "Cu", "Cu", "Cu", "Cu", "Cu", "Cu", "Cu", "Cu", "Cu", "Cu", "Cu", "Cu", "Cu", "Cu", "Cu", "Cu", "Cu", "Cu", "Cu", "Cu", "Cu", "Cu", "Cu", "Sr", "Cu", "Cu", "Cu", "Cu", "Cu", "Cu", "Cu", "Cu", "Cu", "Cu", "Cu", "Cu", "Cu", "Cu", "Cu", "Cu", "Cu", "Cu", "Cu", "Cu", "Cu", "Cu", "Cu", "Cu", "Cu", "Cu", "Cu", "Cu", "Cu", "Cu", "Cu", "Cu", "Cu", "Cu", "Cu", "Cu", "Cu", "Cu", "Cu", "Cu", "Cu", "Cu", "Cu", "Cu", "Cu", "Cu", "Cu", "Cu", "Cu", "Cu", "Cu", "Cu", "Cu", "Cu", "Cu", "Cu", "Cu", "Cu", "Cu", "Cu", "Cu"], "cell": [[7.587539, 0.0, 0.0], [0.0, 7.587539, 0.0], [0.0, 2.402721, 19.598203]], "positions": [[5.488988, 9.363926, 15.395386], [6.751806, 3.829905, 15.874356], [5.501804, 6.05966, 16.454598], [6.807404, 8.220941, 17.121209], [5.558551, 2.71033, 17.704741], [6.873983, 4.820851, 18.168123], [5.624406, 6.890192, 18.82804], [6.892301, 9.013688, 19.441422], [0.581549, 1.146918, 0.378167], [1.846831, 3.225607, 0.976273], [0.596275, 5.310074, 1.577455], [1.873084, 7.443588, 2.162696], [0.624187, 1.953487, 2.751581], [1.898834, 4.040889, 3.358293], [0.63595, 6.15179, 3.885572], [1.923032, 0.706274, 4.525743], [6.698157, 8.087614, 13.833508], [6.64644, 2.892835, 13.603897], [5.420799, 5.068108, 14.043989], [0.832387, 6.981323, 12.246244], [7.257082, 9.040646, 11.730668], [0.835136, 3.517517, 11.175139], [7.136006, 5.604572, 10.52762], [0.805391, 7.74655, 9.934244], [7.058497, 2.317891, 9.510253], [0.753158, 4.393266, 8.791865], [7.0455, 6.442304, 8.179644], [0.736914, 1.070816, 7.689726], [7.037725, 3.070369, 7.201843], [1.923248, 4.901244, 5.716185], [0.679355, 6.941524, 6.136856], [0.677304, 2.758733, 5.130835], [0.514689, 9.403459, 15.340105], [1.832665, 3.847228, 15.872839], [0.487213, 6.261258, 15.407357], [1.819072, 8.206394, 17.120803], [0.53178, 2.709682, 17.656346], [1.808348, 4.830848, 18.160041], [0.548617, 6.898372, 18.77787], [1.822851, 9.007902, 19.445009], [3.105581, 1.13813, 0.42373], [4.382674, 3.230695, 1.009704], [3.12669, 5.315027, 1.583192], [4.405401, 7.444218, 2.171132], [3.151079, 1.96017, 2.768404], [4.428856, 4.049632, 3.382997], [3.165369, 6.151884, 3.895717], [4.452158, 0.706433, 4.524619], [2.084426, 8.076768, 13.902102], [1.613812, 3.044962, 13.508673], [0.011564, 4.898261, 12.877263], [3.375891, 6.803169, 12.29671], [2.23893, 9.033772, 11.731816], [3.29321, 3.660716, 11.439798], [2.029881, 5.621736, 10.597873], [3.35069, 7.701388, 10.009098], [2.046411, 2.292147, 9.488437], [3.263552, 4.370607, 8.875682], [2.001057, 6.435494, 8.186037], [3.28689, 1.046441, 7.763106], [2.004752, 3.069147, 7.197083], [4.45275, 4.900598, 5.761341], [3.206322, 6.960367, 6.145639], [3.216907, 2.757626, 5.143173], [3.079292, 9.417182, 15.441986], [4.275629, 3.957641, 15.885901], [3.111085, 6.081321, 16.389078], [4.313532, 8.13401, 17.098726], [3.080557, 2.71065, 17.727373], [4.332749, 4.816862, 18.255319], [3.067334, 6.887318, 18.817841], [4.360036, 8.992398, 19.445421], [5.640408, 1.138264, 0.414352], [6.916714, 3.225302, 0.977659], [5.658182, 5.316238, 1.590124], [6.936456, 7.446145, 2.159859], [5.684904, 1.96036, 2.767488], [6.957295, 4.04045, 3.36377], [5.69508, 6.155835, 3.90155], [6.984175, 0.706359, 4.524058], [4.376022, 7.294234, 14.522381], [4.137326, 2.962824, 13.583971], [2.898831, 5.136374, 13.9396], [5.844742, 6.622403, 12.285251], [4.770059, 8.88971, 11.987994], [5.814254, 3.632406, 11.44433], [4.557763, 5.583297, 10.546732], [5.856871, 7.709743, 10.047904], [4.54489, 2.310132, 9.676888], [5.805489, 4.371419, 8.861925], [4.525311, 6.416923, 8.185084], [5.785084, 1.053085, 7.797923], [4.520416, 3.057694, 7.263818], [6.974663, 4.907991, 5.722861], [5.733451, 6.97838, 6.152713], [5.728428, 2.758617, 5.149224]]}}, {"cell": "clean Σ5(100) twist boundary", "dft_version": "0.2.0", "k_mesh": [4, 4, 2], "energy_eV": -663116.5369925527, "stress_GPa": [[1.9178, -0.0, -0.0], [-0.0, 1.9178, -0.0], [-0.0, -0.0, 0.3681]], "total_site_moment_bohr_magnetons": 0.0, "start_made_by": "relaxation in the learned potential PET-OMat", "start_angstrom": {"symbols": ["Cu", "Cu", "Cu", "Cu", "Cu", "Cu", "Cu", "Cu", "Cu", "Cu", "Cu", "Cu", "Cu", "Cu", "Cu", "Cu", "Cu", "Cu", "Cu", "Cu", "Cu", "Cu", "Cu", "Cu", "Cu", "Cu", "Cu", "Cu", "Cu", "Cu", "Cu", "Cu", "Cu", "Cu", "Cu", "Cu", "Cu", "Cu", "Cu", "Cu", "Cu", "Cu", "Cu", "Cu", "Cu", "Cu", "Cu", "Cu", "Cu", "Cu", "Cu", "Cu", "Cu", "Cu", "Cu", "Cu", "Cu", "Cu", "Cu", "Cu", "Cu", "Cu", "Cu", "Cu", "Cu", "Cu", "Cu", "Cu", "Cu", "Cu", "Cu", "Cu", "Cu", "Cu", "Cu", "Cu", "Cu", "Cu", "Cu", "Cu", "Cu", "Cu", "Cu", "Cu", "Cu", "Cu", "Cu", "Cu", "Cu", "Cu", "Cu", "Cu", "Cu", "Cu", "Cu", "Cu", "Cu", "Cu", "Cu", "Cu"], "cell": [[7.587539, -2.52918, 0.0], [2.52918, 7.587539, 0.0], [0.0, 0.0, 18.470154]], "positions": [[7.261656, 2.404228, 14.941692], [2.287667, 2.34322, 14.941692], [2.275986, 4.945088, 14.718425], [9.851844, 5.017777, 14.941692], [7.407034, -0.10159, 14.941692], [8.618643, 3.662441, 16.676034], [3.520868, 3.698556, 16.676034], [6.051698, 1.131611, 16.676034], [1.011396, 1.151319, 16.74681], [8.616992, 1.171027, 16.676034], [9.851674, 4.936952, 0.010568], [7.326209, -0.10142, 0.010568], [7.342481, 2.404058, 0.010568], [2.287837, 2.424045, 0.010568], [2.275986, 4.945088, 0.010568], [1.011396, 1.151319, 1.74448], [8.616992, 1.171027, 1.815255], [8.618643, 3.662441, 1.815255], [3.520868, 3.698556, 1.815255], [6.051698, 1.131611, 1.815255], [2.287667, 2.34322, 3.549598], [2.275986, 4.945088, 3.772865], [4.793484, 2.488598, 3.549598], [7.407034, -0.10159, 3.549598], [7.261656, 2.404228, 3.549598], [8.144241, 2.110033, 12.784675], [2.581862, 3.225805, 12.784675], [9.557648, 4.135192, 12.784675], [6.524449, 0.192605, 12.784675], [1.011396, 1.151319, 13.007942], [2.275986, 4.945088, 10.979556], [4.32593, 3.430202, 11.050332], [6.320052, 1.936674, 11.050332], [8.348638, 0.365964, 11.050332], [7.81358, 3.930795, 11.050332], [6.58921, 0.144246, 9.245645], [1.011396, 1.151319, 9.245645], [8.07948, 2.158392, 9.245645], [2.533503, 3.161043, 9.245645], [9.606008, 4.199954, 9.245645], [8.348638, 0.365964, 7.440958], [2.755221, 1.401616, 7.440958], [2.275986, 4.945088, 7.511734], [4.32593, 3.430202, 7.440958], [6.320052, 1.936674, 7.440958], [2.581862, 3.225805, 5.706615], [9.557648, 4.135192, 5.706615], [6.524449, 0.192605, 5.706615], [1.011396, 1.151319, 5.483348], [8.144241, 2.110033, 5.706615], [2.203297, -0.124952, 14.941692], [7.346026, 4.872399, 14.941692], [4.805165, -0.113271, 14.718425], [4.793484, 2.488598, 14.941692], [4.877854, 4.956769, 14.941692], [3.560284, 1.133261, 16.676034], [6.050047, -1.359803, 16.676034], [3.522518, 6.18997, 16.676034], [6.069755, 3.680498, 16.74681], [6.087813, 6.229386, 16.676034], [4.793315, 2.407773, 0.010568], [4.797029, 4.956939, 0.010568], [2.284122, -0.125121, 0.010568], [7.346196, 4.953224, 0.010568], [4.805165, -0.113271, 0.010568], [6.069755, 3.680498, 1.74448], [6.087813, 6.229386, 1.815255], [3.560284, 1.133261, 1.815255], [6.050047, -1.359803, 1.815255], [3.522518, 6.18997, 1.815255], [7.346026, 4.872399, 3.549598], [4.805165, -0.113271, 3.772865], [9.851844, 5.017777, 3.549598], [4.877854, 4.956769, 3.549598], [2.203297, -0.124952, 3.549598], [3.085882, -0.419147, 12.784675], [7.640221, 5.754985, 12.784675], [4.499289, 1.606012, 12.784675], [3.995269, 5.250964, 12.784675], [6.069755, 3.680498, 13.007942], [4.805165, -0.113271, 10.979556], [6.85511, -1.628157, 11.050332], [3.790872, 6.995033, 11.050332], [5.819459, 5.424323, 11.050332], [2.755221, 1.401616, 11.050332], [4.060031, 5.202605, 9.245645], [6.069755, 3.680498, 9.245645], [3.021121, -0.370788, 9.245645], [7.591862, 5.690223, 9.245645], [4.547649, 1.670774, 9.245645], [5.819459, 5.424323, 7.440958], [7.81358, 3.930795, 7.440958], [4.805165, -0.113271, 7.511734], [6.85511, -1.628157, 7.440958], [3.790872, 6.995033, 7.440958], [7.640221, 5.754985, 5.706615], [4.499289, 1.606012, 5.706615], [3.995269, 5.250964, 5.706615], [6.069755, 3.680498, 5.483348], [3.085882, -0.419147, 5.706615]]}, "relaxed_by_dft_angstrom": {"symbols": ["Cu", "Cu", "Cu", "Cu", "Cu", "Cu", "Cu", "Cu", "Cu", "Cu", "Cu", "Cu", "Cu", "Cu", "Cu", "Cu", "Cu", "Cu", "Cu", "Cu", "Cu", "Cu", "Cu", "Cu", "Cu", "Cu", "Cu", "Cu", "Cu", "Cu", "Cu", "Cu", "Cu", "Cu", "Cu", "Cu", "Cu", "Cu", "Cu", "Cu", "Cu", "Cu", "Cu", "Cu", "Cu", "Cu", "Cu", "Cu", "Cu", "Cu", "Cu", "Cu", "Cu", "Cu", "Cu", "Cu", "Cu", "Cu", "Cu", "Cu", "Cu", "Cu", "Cu", "Cu", "Cu", "Cu", "Cu", "Cu", "Cu", "Cu", "Cu", "Cu", "Cu", "Cu", "Cu", "Cu", "Cu", "Cu", "Cu", "Cu", "Cu", "Cu", "Cu", "Cu", "Cu", "Cu", "Cu", "Cu", "Cu", "Cu", "Cu", "Cu", "Cu", "Cu", "Cu", "Cu", "Cu", "Cu", "Cu", "Cu"], "cell": [[7.587539, -2.52918, 0.0], [2.52918, 7.587539, 0.0], [0.0, 0.0, 18.470154]], "positions": [[7.261656, 2.404228, 14.941692], [2.287667, 2.34322, 14.941692], [2.275986, 4.945088, 14.718425], [9.851844, 5.017777, 14.941692], [7.407034, -0.10159, 14.941692], [8.618643, 3.662441, 16.676035], [3.520868, 3.698556, 16.676035], [6.051698, 1.131611, 16.676035], [1.011396, 1.151319, 16.74681], [8.616992, 1.171027, 16.676035], [9.851674, 4.936952, 0.010568], [7.326209, -0.10142, 0.010568], [7.342481, 2.404058, 0.010568], [2.287836, 2.424045, 0.010568], [2.275986, 4.945088, 0.010568], [1.011396, 1.151319, 1.744479], [8.616992, 1.171027, 1.815255], [8.618643, 3.662441, 1.815255], [3.520868, 3.698556, 1.815255], [6.051698, 1.131611, 1.815255], [2.287667, 2.34322, 3.549598], [2.275986, 4.945088, 3.772865], [4.793484, 2.488598, 3.549598], [7.407034, -0.10159, 3.549598], [7.261656, 2.404228, 3.549598], [8.144241, 2.110032, 12.784675], [2.581862, 3.225805, 12.784675], [9.557649, 4.135192, 12.784675], [6.524449, 0.192605, 12.784675], [1.011396, 1.151319, 13.007942], [2.275986, 4.945088, 10.979556], [4.32593, 3.430202, 11.050332], [6.320052, 1.936674, 11.050332], [8.348638, 0.365964, 11.050332], [7.81358, 3.930795, 11.050332], [6.58921, 0.144246, 9.245645], [1.011396, 1.151319, 9.245645], [8.07948, 2.158392, 9.245645], [2.533503, 3.161043, 9.245645], [9.606008, 4.199954, 9.245645], [8.348638, 0.365964, 7.440958], [2.755221, 1.401616, 7.440958], [2.275986, 4.945088, 7.511733], [4.32593, 3.430202, 7.440958], [6.320052, 1.936674, 7.440958], [2.581862, 3.225805, 5.706615], [9.557649, 4.135192, 5.706615], [6.524449, 0.192605, 5.706615], [1.011396, 1.151319, 5.483348], [8.144241, 2.110032, 5.706615], [2.203297, -0.124952, 14.941692], [7.346026, 4.872399, 14.941692], [4.805165, -0.113271, 14.718425], [4.793484, 2.488598, 14.941692], [4.877854, 4.956769, 14.941692], [3.560283, 1.133261, 16.676035], [6.050047, -1.359803, 16.676035], [3.522518, 6.18997, 16.676035], [6.069755, 3.680498, 16.74681], [6.087813, 6.229386, 16.676035], [4.793315, 2.407773, 0.010568], [4.797029, 4.956939, 0.010568], [2.284122, -0.125122, 0.010568], [7.346196, 4.953224, 0.010568], [4.805165, -0.113271, 0.010568], [6.069755, 3.680498, 1.744479], [6.087813, 6.229386, 1.815255], [3.560283, 1.133261, 1.815255], [6.050047, -1.359803, 1.815255], [3.522518, 6.18997, 1.815255], [7.346026, 4.872399, 3.549598], [4.805165, -0.113271, 3.772865], [9.851844, 5.017777, 3.549598], [4.877854, 4.956769, 3.549598], [2.203297, -0.124952, 3.549598], [3.085882, -0.419147, 12.784675], [7.640221, 5.754985, 12.784675], [4.499289, 1.606012, 12.784675], [3.995269, 5.250964, 12.784675], [6.069755, 3.680498, 13.007942], [4.805165, -0.113271, 10.979556], [6.85511, -1.628158, 11.050332], [3.790872, 6.995033, 11.050332], [5.819459, 5.424323, 11.050332], [2.755221, 1.401616, 11.050332], [4.060031, 5.202605, 9.245645], [6.069755, 3.680498, 9.245645], [3.02112, -0.370788, 9.245645], [7.591862, 5.690223, 9.245645], [4.547648, 1.670774, 9.245645], [5.819459, 5.424323, 7.440958], [7.81358, 3.930795, 7.440958], [4.805165, -0.113271, 7.511733], [6.85511, -1.628158, 7.440958], [3.790872, 6.995033, 7.440958], [7.640221, 5.754985, 5.706615], [4.499289, 1.606012, 5.706615], [3.995269, 5.250964, 5.706615], [6.069755, 3.680498, 5.483348], [3.085882, -0.419147, 5.706615]]}}, {"cell": "Σ5(100) twist boundary with one Sr", "site": "in place of one Cu, with the grains slid, 8 neighbours at 2.74–2.97 Å and the next at 3.15", "energy_from_the_grain_eV": -2.048, "k_mesh": [4, 4, 2], "energy_eV": -660039.6483075108, "stress_GPa": [[-1.5021, 0.063, -0.4677], [0.063, -1.6198, 0.147], [-0.4677, 0.147, -2.0983]], "total_site_moment_bohr_magnetons": 0.0, "start_made_by": "relaxation in the learned potential PET-OMat", "start_angstrom": {"symbols": ["Cu", "Cu", "Cu", "Cu", "Cu", "Cu", "Cu", "Cu", "Cu", "Cu", "Cu", "Cu", "Cu", "Cu", "Cu", "Cu", "Cu", "Cu", "Cu", "Cu", "Cu", "Cu", "Cu", "Cu", "Cu", "Cu", "Cu", "Cu", "Cu", "Cu", "Cu", "Cu", "Cu", "Cu", "Cu", "Cu", "Cu", "Cu", "Cu", "Cu", "Cu", "Cu", "Cu", "Cu", "Cu", "Cu", "Cu", "Cu", "Cu", "Cu", "Cu", "Cu", "Cu", "Cu", "Cu", "Sr", "Cu", "Cu", "Cu", "Cu", "Cu", "Cu", "Cu", "Cu", "Cu", "Cu", "Cu", "Cu", "Cu", "Cu", "Cu", "Cu", "Cu", "Cu", "Cu", "Cu", "Cu", "Cu", "Cu", "Cu", "Cu", "Cu", "Cu", "Cu", "Cu", "Cu", "Cu", "Cu", "Cu", "Cu", "Cu", "Cu", "Cu", "Cu", "Cu", "Cu", "Cu", "Cu", "Cu", "Cu"], "cell": [[7.587539, -2.52918, 0.0], [2.52918, 7.587539, 0.0], [0.0, 0.0, 18.470154]], "positions": [[6.831243, 2.370148, 14.958149], [1.265226, 3.053586, 14.514743], [2.860308, 4.862189, 14.531224], [8.646163, 3.868354, 14.532217], [6.654885, 0.048924, 15.15327], [7.952204, 3.786497, 16.811139], [3.040691, 4.085239, 16.781617], [5.622974, 1.240317, 16.91198], [0.233413, 1.37039, 16.893111], [8.15471, 1.305817, 16.768222], [9.219868, 5.058862, 0.097411], [6.712748, 0.004174, 0.197175], [6.770149, 2.549491, 0.158618], [1.683716, 2.570849, 0.084076], [1.689074, 5.115698, 0.099689], [0.421982, 1.288653, 1.890932], [8.005012, 1.282976, 1.903478], [7.960224, 3.834916, 1.928484], [2.903339, 3.795009, 1.875216], [5.426975, 1.311457, 1.828761], [1.573187, 2.587863, 3.804215], [1.6817, 5.150424, 3.594042], [4.201256, 2.571587, 3.617168], [6.619882, 0.008405, 3.56295], [6.74244, 2.46624, 3.67702], [8.678274, 2.089944, 12.744342], [3.105435, 3.019833, 12.793852], [10.291894, 4.052237, 12.721762], [7.209759, -0.025568, 12.793949], [1.692458, 1.022318, 12.812142], [2.893304, 4.782075, 10.990847], [4.931165, 3.224537, 11.041189], [6.921598, 1.751718, 11.046574], [8.959145, 0.245862, 11.012461], [8.452829, 3.816806, 11.028974], [7.194715, -0.014077, 9.244572], [1.640408, 1.00568, 9.238506], [8.709355, 2.017398, 9.253278], [3.167911, 3.014461, 9.247416], [10.216325, 4.031797, 9.246603], [8.997957, 0.246475, 7.519897], [3.446397, 1.250543, 7.441434], [2.899828, 4.800243, 7.466414], [4.930222, 3.22636, 7.461469], [6.93145, 1.747134, 7.474913], [3.145186, 3.089871, 5.687302], [10.30725, 3.957073, 5.555807], [7.284533, -0.061399, 5.774954], [1.673289, 1.035469, 5.764682], [8.644475, 1.95307, 5.724247], [0.132662, 0.584042, 14.582091], [6.486306, 4.902199, 14.900076], [4.515105, -0.452171, 14.683291], [4.683459, 3.339622, 14.566598], [4.559845, 6.587089, 14.515507], [2.94253, 1.387995, 15.950339], [5.35569, -1.323489, 16.771992], [2.881853, 6.531587, 16.516832], [5.477877, 3.684994, 16.82513], [5.389851, 6.150944, 16.768708], [4.180928, 2.559371, 0.096749], [4.200355, 5.095706, 0.150639], [1.635121, 0.021622, 0.023379], [6.701611, 5.058133, 0.122972], [4.147205, 0.009576, 0.067562], [5.477967, 3.835142, 1.928644], [5.448465, 6.357204, 1.878164], [2.88229, 1.297014, 1.866557], [5.410963, -1.281416, 1.885923], [2.922795, 6.379531, 1.84951], [6.631651, 5.137788, 3.813517], [4.194755, 0.099021, 3.580012], [9.286067, 5.114606, 3.634069], [4.099564, 5.069498, 3.586107], [1.695703, -0.052466, 3.679827], [3.566454, -0.548517, 12.616688], [8.171307, 5.620048, 12.890547], [5.16574, 1.421054, 13.02245], [4.67843, 4.993492, 12.7151], [6.672312, 3.538764, 12.815077], [5.435338, -0.255103, 11.042633], [7.441878, -1.765554, 11.024438], [4.391945, 6.815493, 10.943332], [6.451639, 5.269106, 10.977728], [3.417884, 1.276448, 11.023575], [4.672737, 5.016588, 9.235199], [6.704244, 3.505502, 9.242046], [3.671499, -0.506457, 9.24957], [8.225904, 5.557342, 9.241239], [5.181292, 1.493178, 9.250292], [6.472695, 5.298854, 7.525257], [8.50033, 3.77717, 7.44132], [5.432631, -0.255784, 7.455218], [7.458239, -1.82222, 7.462398], [4.404513, 6.810064, 7.494423], [8.203118, 5.609781, 5.693383], [5.242746, 1.42745, 5.541155], [4.755931, 5.003449, 5.796898], [6.726358, 3.564288, 5.756953], [3.587931, -0.575629, 5.723709]]}, "relaxed_by_dft_angstrom": {"symbols": ["Cu", "Cu", "Cu", "Cu", "Cu", "Cu", "Cu", "Cu", "Cu", "Cu", "Cu", "Cu", "Cu", "Cu", "Cu", "Cu", "Cu", "Cu", "Cu", "Cu", "Cu", "Cu", "Cu", "Cu", "Cu", "Cu", "Cu", "Cu", "Cu", "Cu", "Cu", "Cu", "Cu", "Cu", "Cu", "Cu", "Cu", "Cu", "Cu", "Cu", "Cu", "Cu", "Cu", "Cu", "Cu", "Cu", "Cu", "Cu", "Cu", "Cu", "Cu", "Cu", "Cu", "Cu", "Cu", "Sr", "Cu", "Cu", "Cu", "Cu", "Cu", "Cu", "Cu", "Cu", "Cu", "Cu", "Cu", "Cu", "Cu", "Cu", "Cu", "Cu", "Cu", "Cu", "Cu", "Cu", "Cu", "Cu", "Cu", "Cu", "Cu", "Cu", "Cu", "Cu", "Cu", "Cu", "Cu", "Cu", "Cu", "Cu", "Cu", "Cu", "Cu", "Cu", "Cu", "Cu", "Cu", "Cu", "Cu", "Cu"], "cell": [[7.587539, -2.52918, 0.0], [2.52918, 7.587539, 0.0], [0.0, 0.0, 18.470154]], "positions": [[6.836691, 2.370001, 14.972561], [1.242424, 3.07063, 14.508278], [2.868742, 4.844493, 14.531531], [8.658594, 3.853966, 14.533738], [6.648538, 0.053736, 15.175605], [7.949736, 3.797392, 16.812778], [3.029787, 4.097251, 16.797198], [5.626304, 1.245599, 16.937977], [0.229955, 1.370451, 16.894104], [8.152764, 1.309851, 16.782511], [9.220046, 5.059908, 0.101032], [6.719212, 0.002819, 0.19978], [6.771519, 2.55949, 0.162811], [1.683416, 2.572595, 0.08932], [1.684466, 5.123775, 0.108848], [0.423951, 1.286974, 1.893724], [8.005574, 1.285072, 1.904026], [7.96287, 3.839034, 1.933929], [2.901679, 3.80075, 1.876826], [5.427936, 1.311858, 1.824142], [1.579494, 2.583301, 3.802477], [1.680884, 5.151866, 3.596279], [4.194595, 2.567364, 3.612746], [6.623258, 0.013388, 3.55911], [6.737723, 2.472178, 3.672644], [8.684444, 2.090992, 12.732962], [3.101331, 3.018698, 12.795693], [10.293612, 4.045854, 12.718613], [7.200414, -0.033196, 12.801536], [1.68356, 1.018082, 12.800548], [2.896037, 4.777847, 10.986827], [4.933422, 3.220527, 11.040519], [6.918636, 1.746412, 11.045996], [8.955965, 0.24554, 11.013], [8.451686, 3.815844, 11.022693], [7.193799, -0.01495, 9.241696], [1.642321, 1.005886, 9.240176], [8.707466, 2.017143, 9.254445], [3.167798, 3.011349, 9.247037], [10.215185, 4.031276, 9.245601], [8.996793, 0.247739, 7.520078], [3.445389, 1.250134, 7.441209], [2.897524, 4.799207, 7.467857], [4.930303, 3.227499, 7.462151], [6.930647, 1.744458, 7.473605], [3.148253, 3.088806, 5.688695], [10.303158, 3.960146, 5.559319], [7.282661, -0.063221, 5.770443], [1.671068, 1.035173, 5.770265], [8.643405, 1.951184, 5.722785], [0.124375, 0.59088, 14.573735], [6.502336, 4.898745, 14.912527], [4.528268, -0.470227, 14.675606], [4.713043, 3.352572, 14.537705], [4.554147, 6.58186, 14.508594], [2.952555, 1.404382, 15.915099], [5.347238, -1.3088, 16.791837], [2.887253, 6.535637, 16.515553], [5.469821, 3.684823, 16.822007], [5.391766, 6.152434, 16.76721], [4.179846, 2.567389, 0.104059], [4.201907, 5.099329, 0.149954], [1.632906, 0.023639, 0.021073], [6.699125, 5.057204, 0.127791], [4.143048, 0.009712, 0.075037], [5.473689, 3.834946, 1.931258], [5.445903, 6.355499, 1.881087], [2.882914, 1.294577, 1.869634], [5.411654, -1.277254, 1.882689], [2.927902, 6.380686, 1.855129], [6.636785, 5.135741, 3.811991], [4.198675, 0.096085, 3.579433], [9.286931, 5.118628, 3.632875], [4.100012, 5.067406, 3.590544], [1.698577, -0.052387, 3.687035], [3.565097, -0.550991, 12.617944], [8.171669, 5.60046, 12.87775], [5.162982, 1.423354, 13.002196], [4.681394, 4.994032, 12.704747], [6.679454, 3.533589, 12.820145], [5.433757, -0.260942, 11.038809], [7.441565, -1.766886, 11.021095], [4.391771, 6.812952, 10.93954], [6.450802, 5.265857, 10.97271], [3.417761, 1.27529, 11.02485], [4.672345, 5.012516, 9.234746], [6.70352, 3.501831, 9.239615], [3.671083, -0.50662, 9.249194], [8.225061, 5.557357, 9.237827], [5.180107, 1.490467, 9.247632], [6.472484, 5.298327, 7.524948], [8.497146, 3.775384, 7.440565], [5.432058, -0.257075, 7.451682], [7.458876, -1.820029, 7.465664], [4.40571, 6.808562, 7.496985], [8.205093, 5.603842, 5.695461], [5.240613, 1.430233, 5.538385], [4.754509, 5.00562, 5.798191], [6.723337, 3.56135, 5.757012], [3.58834, -0.574279, 5.722438]]}}, {"cell": "Σ5(100) twist boundary with one Sr", "site": "in place of one Cu, with the grains slid, 12 neighbours at 2.70–2.99 Å and the next at 3.29", "energy_from_the_grain_eV": -1.794, "k_mesh": [4, 4, 2], "energy_eV": -660039.3431756471, "stress_GPa": [[-0.6689, -0.124, -0.1821], [-0.124, -0.7702, 0.25], [-0.1821, 0.25, -2.5866]], "total_site_moment_bohr_magnetons": 0.0, "start_made_by": "relaxation in the learned potential PET-OMat", "start_angstrom": {"symbols": ["Cu", "Cu", "Cu", "Cu", "Cu", "Cu", "Cu", "Cu", "Cu", "Cu", "Cu", "Cu", "Cu", "Cu", "Cu", "Cu", "Cu", "Cu", "Cu", "Cu", "Cu", "Cu", "Cu", "Cu", "Cu", "Cu", "Cu", "Cu", "Cu", "Cu", "Cu", "Cu", "Cu", "Cu", "Cu", "Cu", "Cu", "Cu", "Cu", "Cu", "Cu", "Cu", "Cu", "Cu", "Cu", "Cu", "Cu", "Cu", "Cu", "Cu", "Cu", "Cu", "Cu", "Sr", "Cu", "Cu", "Cu", "Cu", "Cu", "Cu", "Cu", "Cu", "Cu", "Cu", "Cu", "Cu", "Cu", "Cu", "Cu", "Cu", "Cu", "Cu", "Cu", "Cu", "Cu", "Cu", "Cu", "Cu", "Cu", "Cu", "Cu", "Cu", "Cu", "Cu", "Cu", "Cu", "Cu", "Cu", "Cu", "Cu", "Cu", "Cu", "Cu", "Cu", "Cu", "Cu", "Cu", "Cu", "Cu", "Cu"], "cell": [[7.587539, -2.52918, 0.0], [2.52918, 7.587539, 0.0], [0.0, 0.0, 18.470154]], "positions": [[7.484787, 2.645822, 14.942692], [1.641859, 2.841767, 14.775967], [2.350594, 5.227111, 14.837789], [9.644725, 5.396952, 14.764017], [6.906506, 0.320708, 15.065781], [8.497525, 4.025951, 16.720342], [3.340726, 4.137739, 16.833194], [5.918498, 1.507835, 16.899963], [0.78479, 1.531425, 16.720803], [8.456506, 1.503991, 16.817209], [9.68178, 5.320379, 0.055896], [7.15856, 0.228317, 0.108395], [7.187794, 2.812469, 0.09906], [2.08289, 2.800107, 0.111301], [2.107858, 5.371811, 0.101715], [0.806593, 1.504063, 1.866653], [8.431043, 1.558655, 1.812779], [8.445309, 4.093389, 1.89985], [3.374015, 4.064612, 1.860889], [5.857968, 1.55718, 1.863366], [2.00873, 2.775633, 3.574206], [2.13708, 5.250571, 3.652638], [4.570856, 2.864499, 3.775081], [7.174005, 0.357289, 3.550833], [7.193085, 2.812692, 3.575385], [8.344777, 1.77093, 12.862365], [2.673986, 2.76189, 12.597191], [9.760949, 3.894033, 12.765969], [6.76595, -0.208943, 12.774461], [1.143234, 0.838565, 12.81566], [2.426809, 4.590935, 10.963297], [4.525982, 3.059956, 11.02611], [6.553329, 1.577575, 11.025647], [8.485081, 0.027592, 10.949924], [8.063089, 3.597669, 10.9701], [6.752931, -0.206555, 9.18515], [1.198093, 0.785282, 9.186573], [8.269577, 1.802448, 9.210331], [2.715461, 2.796491, 9.226747], [9.807005, 3.813881, 9.185445], [8.528167, 0.046472, 7.429392], [2.96425, 1.002013, 7.430167], [2.437889, 4.56608, 7.451511], [4.504228, 3.052917, 7.497886], [6.526297, 1.551548, 7.412491], [2.788785, 2.770666, 5.751009], [9.830682, 3.846367, 5.721178], [6.674654, -0.281263, 5.717989], [1.162182, 0.866897, 5.655874], [8.300625, 1.711807, 5.510514], [2.197192, 0.451004, 14.940343], [7.09735, 4.96919, 14.941276], [4.615792, -0.262541, 14.674636], [4.568517, 2.717854, 14.705656], [4.770202, 5.626618, 14.920438], [3.284661, 1.51804, 16.880285], [5.851971, -1.066482, 16.73548], [3.375907, 6.64361, 16.681787], [5.930723, 4.089373, 16.856638], [5.922495, 6.627474, 16.779995], [4.612542, 2.813581, 0.068834], [4.625678, 5.366627, 0.085911], [2.050262, 0.261952, 0.104364], [7.189706, 5.330854, 0.103499], [4.625483, 0.261842, 0.098165], [5.872301, 4.047982, 1.838587], [5.898775, 6.616377, 1.814288], [3.378388, 1.556209, 1.879894], [5.902535, -1.004704, 1.877345], [3.321586, 6.616632, 1.895753], [7.059631, 5.30557, 3.583059], [4.668413, 0.200762, 3.643602], [9.624613, 5.400656, 3.798155], [4.645535, 5.407053, 3.548166], [2.142934, 0.281503, 3.58994], [3.104225, -0.782798, 12.843474], [7.831896, 5.466234, 12.759108], [4.70902, 1.102638, 12.558614], [4.106252, 4.851732, 12.728535], [6.442752, 3.44579, 12.768974], [4.995382, -0.546035, 10.891963], [7.027414, -1.979719, 10.952583], [3.944801, 6.615948, 10.984058], [5.984462, 5.102546, 11.008191], [2.917953, 0.980757, 10.9531], [4.227004, 4.825567, 9.224364], [6.264092, 3.313971, 9.227272], [3.197673, -0.754873, 9.203691], [7.767247, 5.305964, 9.175553], [4.743138, 1.290724, 9.232612], [5.990732, 5.083125, 7.428902], [8.019635, 3.514589, 7.410404], [4.949626, -0.483505, 7.449889], [7.034449, -1.997921, 7.480064], [4.010245, 6.600358, 7.402595], [7.84468, 5.297649, 5.756194], [4.762918, 1.320162, 5.718241], [4.152637, 4.767265, 5.713674], [6.216358, 3.385767, 5.646561], [3.246013, -0.819537, 5.514196]]}, "relaxed_by_dft_angstrom": {"symbols": ["Cu", "Cu", "Cu", "Cu", "Cu", "Cu", "Cu", "Cu", "Cu", "Cu", "Cu", "Cu", "Cu", "Cu", "Cu", "Cu", "Cu", "Cu", "Cu", "Cu", "Cu", "Cu", "Cu", "Cu", "Cu", "Cu", "Cu", "Cu", "Cu", "Cu", "Cu", "Cu", "Cu", "Cu", "Cu", "Cu", "Cu", "Cu", "Cu", "Cu", "Cu", "Cu", "Cu", "Cu", "Cu", "Cu", "Cu", "Cu", "Cu", "Cu", "Cu", "Cu", "Cu", "Sr", "Cu", "Cu", "Cu", "Cu", "Cu", "Cu", "Cu", "Cu", "Cu", "Cu", "Cu", "Cu", "Cu", "Cu", "Cu", "Cu", "Cu", "Cu", "Cu", "Cu", "Cu", "Cu", "Cu", "Cu", "Cu", "Cu", "Cu", "Cu", "Cu", "Cu", "Cu", "Cu", "Cu", "Cu", "Cu", "Cu", "Cu", "Cu", "Cu", "Cu", "Cu", "Cu", "Cu", "Cu", "Cu", "Cu"], "cell": [[7.587539, -2.52918, 0.0], [2.52918, 7.587539, 0.0], [0.0, 0.0, 18.470154]], "positions": [[7.508723, 2.634369, 14.940691], [1.631317, 2.851381, 14.775903], [2.366806, 5.228148, 14.829038], [9.643983, 5.39347, 14.76296], [6.8954, 0.314791, 15.068498], [8.499435, 4.02394, 16.724748], [3.33932, 4.142017, 16.836589], [5.929851, 1.506956, 16.911995], [0.780612, 1.532549, 16.724219], [8.458954, 1.503873, 16.826122], [9.682276, 5.319978, 0.061452], [7.158706, 0.2261, 0.114778], [7.190296, 2.816775, 0.10419], [2.083963, 2.799275, 0.113525], [2.110261, 5.374447, 0.107465], [0.806634, 1.506572, 1.87032], [8.431625, 1.558336, 1.811343], [8.445098, 4.094823, 1.904761], [3.373768, 4.066326, 1.862305], [5.859808, 1.560877, 1.860823], [2.008333, 2.780418, 3.575122], [2.134814, 5.255177, 3.654386], [4.572732, 2.859808, 3.772379], [7.170562, 0.361386, 3.553015], [7.190748, 2.817143, 3.571919], [8.342827, 1.775211, 12.849546], [2.665732, 2.767348, 12.592202], [9.758096, 3.895788, 12.760917], [6.762424, -0.208064, 12.775956], [1.143385, 0.841476, 12.812007], [2.427899, 4.591806, 10.956876], [4.523742, 3.061831, 11.024499], [6.550895, 1.577201, 11.025689], [8.481911, 0.026778, 10.944565], [8.066637, 3.600385, 10.963087], [6.751037, -0.205474, 9.183421], [1.197697, 0.786043, 9.182664], [8.268012, 1.801226, 9.209131], [2.715521, 2.795397, 9.226523], [9.807901, 3.81275, 9.178964], [8.528664, 0.04436, 7.427491], [2.967662, 1.002044, 7.433628], [2.438919, 4.562245, 7.452791], [4.504487, 3.051005, 7.499154], [6.525217, 1.550821, 7.412979], [2.788848, 2.766609, 5.750098], [9.827395, 3.841193, 5.726032], [6.682208, -0.284289, 5.718709], [1.167645, 0.854404, 5.661855], [8.299193, 1.71477, 5.510327], [2.187424, 0.455066, 14.94176], [7.099563, 4.952528, 14.941916], [4.605708, -0.283213, 14.669528], [4.578898, 2.706812, 14.706954], [4.781474, 5.633716, 14.920834], [3.278924, 1.514923, 16.886726], [5.849645, -1.069278, 16.739227], [3.376354, 6.645503, 16.68189], [5.933618, 4.09546, 16.867572], [5.921764, 6.630251, 16.787508], [4.611377, 2.814512, 0.065976], [4.622656, 5.369568, 0.088603], [2.047479, 0.263244, 0.108938], [7.192379, 5.331559, 0.110303], [4.627559, 0.263841, 0.100294], [5.869442, 4.051372, 1.837195], [5.898217, 6.617186, 1.812291], [3.377327, 1.557097, 1.878507], [5.90245, -1.002589, 1.881479], [3.323278, 6.618048, 1.901284], [7.058892, 5.309811, 3.584222], [4.664954, 0.208503, 3.639192], [9.629226, 5.398391, 3.800245], [4.64516, 5.408818, 3.55095], [2.143242, 0.286604, 3.589329], [3.098609, -0.777569, 12.834877], [7.830863, 5.469317, 12.763766], [4.702079, 1.095665, 12.547751], [4.103709, 4.861972, 12.725389], [6.453307, 3.448208, 12.759997], [4.995109, -0.550096, 10.888405], [7.026275, -1.979605, 10.947603], [3.940276, 6.61879, 10.977783], [5.98298, 5.103205, 11.006244], [2.914598, 0.982966, 10.950315], [4.226968, 4.826669, 9.221539], [6.264501, 3.31448, 9.226371], [3.196742, -0.755919, 9.203091], [7.764974, 5.30394, 9.172661], [4.744193, 1.289428, 9.233815], [5.990797, 5.080806, 7.426695], [8.020062, 3.514494, 7.409182], [4.951033, -0.486138, 7.449188], [7.032402, -1.998267, 7.482757], [4.010398, 6.598772, 7.400775], [7.844438, 5.297811, 5.753717], [4.764446, 1.314472, 5.720787], [4.153292, 4.764146, 5.713342], [6.218537, 3.379927, 5.647629], [3.246313, -0.817356, 5.513635]]}}, {"cell": "Σ5(100) twist boundary with one Sr", "site": "in place of one Cu, 0.0 Å from site 2, 12 neighbours at 2.81–2.93 Å and the next at 3.35", "energy_from_the_grain_eV": -1.758, "k_mesh": [4, 4, 2], "energy_eV": -660039.3126376098, "stress_GPa": [[-0.6638, 0.0, 0.0], [0.0, -0.6638, -0.0], [0.0, -0.0, -2.5321]], "total_site_moment_bohr_magnetons": 0.0, "start_made_by": "relaxation in the learned potential PET-OMat", "start_angstrom": {"symbols": ["Cu", "Cu", "Cu", "Cu", "Cu", "Cu", "Cu", "Cu", "Cu", "Cu", "Cu", "Cu", "Cu", "Cu", "Cu", "Cu", "Cu", "Cu", "Cu", "Cu", "Cu", "Sr", "Cu", "Cu", "Cu", "Cu", "Cu", "Cu", "Cu", "Cu", "Cu", "Cu", "Cu", "Cu", "Cu", "Cu", "Cu", "Cu", "Cu", "Cu", "Cu", "Cu", "Cu", "Cu", "Cu", "Cu", "Cu", "Cu", "Cu", "Cu", "Cu", "Cu", "Cu", "Cu", "Cu", "Cu", "Cu", "Cu", "Cu", "Cu", "Cu", "Cu", "Cu", "Cu", "Cu", "Cu", "Cu", "Cu", "Cu", "Cu", "Cu", "Cu", "Cu", "Cu", "Cu", "Cu", "Cu", "Cu", "Cu", "Cu", "Cu", "Cu", "Cu", "Cu", "Cu", "Cu", "Cu", "Cu", "Cu", "Cu", "Cu", "Cu", "Cu", "Cu", "Cu", "Cu", "Cu", "Cu", "Cu", "Cu"], "cell": [[7.587539, -2.52918, 0.0], [2.52918, 7.587539, 0.0], [0.0, 0.0, 18.470154]], "positions": [[7.261911, 2.406013, 14.921664], [2.290067, 2.346226, 14.921664], [2.276703, 4.948557, 14.710029], [9.850878, 5.021708, 14.921664], [7.417484, -0.09843, 14.912362], [8.621825, 3.667785, 16.642189], [3.51912, 3.700149, 16.642189], [6.04871, 1.124673, 16.615839], [1.012113, 1.154788, 16.695227], [8.615834, 1.17696, 16.642189], [9.858932, 4.970406, -0.064529], [7.291426, -0.112877, -0.072292], [7.313213, 2.414067, -0.064529], [2.282013, 2.397529, -0.064529], [2.276703, 4.948557, -0.03205], [1.012113, 1.154788, 1.699685], [8.543712, 1.126509, 1.636025], [8.571374, 3.739907, 1.636025], [3.569571, 3.628028, 1.636025], [6.012008, 1.164315, 1.789708], [2.211989, 2.037991, 3.643922], [2.276703, 4.948557, 3.778471], [4.569938, 2.519168, 3.558923], [7.434853, 0.126142, 3.558923], [6.953676, 2.484091, 3.643922], [8.150856, 2.111819, 12.787974], [2.584261, 3.235172, 12.787974], [9.556684, 4.132763, 12.787974], [6.52307, 0.205896, 12.782783], [1.012113, 1.154788, 13.005748], [2.276703, 4.948557, 10.99686], [4.322069, 3.437858, 11.071223], [6.322196, 1.950961, 11.078031], [8.353543, 0.374011, 11.071223], [7.818876, 3.930076, 11.071223], [6.587839, 0.156594, 9.312655], [1.012113, 1.154788, 9.293697], [8.090464, 2.160529, 9.274811], [2.535551, 3.174779, 9.274811], [9.605394, 4.193155, 9.274811], [8.34643, 0.356663, 7.511341], [2.789505, 1.367974, 7.544629], [2.276703, 4.948557, 7.489817], [4.339417, 3.430745, 7.511341], [6.283658, 1.906575, 7.544629], [2.590873, 3.087195, 5.840671], [9.550072, 4.28074, 5.840671], [6.52183, 0.135779, 5.738993], [1.012113, 1.154788, 5.621406], [8.00288, 2.105207, 5.840671], [2.194281, -0.121174, 14.912362], [7.346434, 4.866135, 14.912362], [4.805882, -0.109802, 14.688208], [4.79451, 2.501799, 14.912362], [4.879034, 4.961921, 14.921664], [3.571407, 1.133026, 16.615839], [6.040358, -1.35263, 16.615839], [3.525111, 6.190974, 16.642189], [6.070472, 3.683967, 16.695227], [6.092234, 6.243261, 16.615839], [4.808957, 2.375742, -0.072292], [4.827731, 4.953867, -0.064529], [2.320338, -0.106728, -0.072292], [7.331988, 4.992193, -0.072292], [4.805882, -0.109802, -0.025795], [6.070472, 3.683967, 1.699685], [6.128937, 6.20362, 1.789708], [3.531765, 1.096323, 1.789708], [6.08, -1.315928, 1.789708], [3.597232, 6.241425, 1.636025], [7.571007, 4.848766, 3.558923], [4.805882, -0.109802, 3.771119], [9.928956, 5.329943, 3.643922], [5.187269, 4.883843, 3.643922], [2.176912, -0.345747, 3.558923], [3.088695, -0.425501, 12.782783], [7.650761, 5.760549, 12.782783], [4.490184, 1.607385, 12.782783], [3.990088, 5.256115, 12.787974], [6.070472, 3.683967, 13.005748], [4.805882, -0.109802, 11.010125], [6.866646, -1.626116, 11.078031], [3.787402, 6.993923, 11.071223], [5.818749, 5.416973, 11.078031], [2.745119, 1.406511, 11.078031], [4.050481, 5.207405, 9.274811], [6.070472, 3.683967, 9.293697], [3.023926, -0.376199, 9.312655], [7.601459, 5.695781, 9.312655], [4.539486, 1.672154, 9.312655], [5.857286, 5.46136, 7.544629], [7.801527, 3.937189, 7.511341], [4.805882, -0.109802, 7.56194], [6.82226, -1.587578, 7.544629], [3.794515, 7.011272, 7.511341], [7.580644, 5.761789, 5.738993], [4.560301, 1.606145, 5.738993], [4.138065, 5.262727, 5.840671], [6.070472, 3.683967, 5.621406], [3.089935, -0.355384, 5.738993]]}, "relaxed_by_dft_angstrom": {"symbols": ["Cu", "Cu", "Cu", "Cu", "Cu", "Cu", "Cu", "Cu", "Cu", "Cu", "Cu", "Cu", "Cu", "Cu", "Cu", "Cu", "Cu", "Cu", "Cu", "Cu", "Cu", "Sr", "Cu", "Cu", "Cu", "Cu", "Cu", "Cu", "Cu", "Cu", "Cu", "Cu", "Cu", "Cu", "Cu", "Cu", "Cu", "Cu", "Cu", "Cu", "Cu", "Cu", "Cu", "Cu", "Cu", "Cu", "Cu", "Cu", "Cu", "Cu", "Cu", "Cu", "Cu", "Cu", "Cu", "Cu", "Cu", "Cu", "Cu", "Cu", "Cu", "Cu", "Cu", "Cu", "Cu", "Cu", "Cu", "Cu", "Cu", "Cu", "Cu", "Cu", "Cu", "Cu", "Cu", "Cu", "Cu", "Cu", "Cu", "Cu", "Cu", "Cu", "Cu", "Cu", "Cu", "Cu", "Cu", "Cu", "Cu", "Cu", "Cu", "Cu", "Cu", "Cu", "Cu", "Cu", "Cu", "Cu", "Cu", "Cu"], "cell": [[7.587539, -2.52918, 0.0], [2.52918, 7.587539, 0.0], [0.0, 0.0, 18.470154]], "positions": [[7.263995, 2.407182, 14.92304], [2.288898, 2.34831, 14.92304], [2.276703, 4.948557, 14.713502], [9.852046, 5.019624, 14.92304], [7.41738, -0.09689, 14.91071], [8.620615, 3.666806, 16.643309], [3.520329, 3.701128, 16.643309], [6.048652, 1.125789, 16.610417], [1.012113, 1.154788, 16.696727], [8.616813, 1.175751, 16.643309], [9.855815, 4.970118, -0.067772], [7.28858, -0.111378, -0.079073], [7.313501, 2.41095, -0.067772], [2.28513, 2.397816, -0.067772], [2.276703, 4.948557, -0.027301], [1.012113, 1.154788, 1.686831], [8.539814, 1.12124, 1.630391], [8.566105, 3.743805, 1.630391], [3.57484, 3.62413, 1.630391], [6.007718, 1.167688, 1.786998], [2.19384, 2.02524, 3.640722], [2.276703, 4.948557, 3.780394], [4.555939, 2.507033, 3.560988], [7.422718, 0.140141, 3.560988], [6.940924, 2.50224, 3.640722], [8.149331, 2.109921, 12.789222], [2.586159, 3.233646, 12.789222], [9.554785, 4.134288, 12.789222], [6.525683, 0.19813, 12.780333], [1.012113, 1.154788, 13.005135], [2.276703, 4.948557, 10.997286], [4.320647, 3.44063, 11.070687], [6.322374, 1.950123, 11.079536], [8.356315, 0.375433, 11.070687], [7.820298, 3.927304, 11.070687], [6.590046, 0.159269, 9.317338], [1.012113, 1.154788, 9.29474], [8.091314, 2.16024, 9.27444], [2.53584, 3.175629, 9.27444], [9.605105, 4.192305, 9.27444], [8.346251, 0.358584, 7.513659], [2.791407, 1.364442, 7.552595], [2.276703, 4.948557, 7.482454], [4.337497, 3.430566, 7.513659], [6.280126, 1.904673, 7.552595], [2.590648, 3.073273, 5.845936], [9.550297, 4.294661, 5.845936], [6.522116, 0.13221, 5.743672], [1.012113, 1.154788, 5.631598], [7.988958, 2.105432, 5.845936], [2.194384, -0.122714, 14.91071], [7.347975, 4.866239, 14.91071], [4.805882, -0.109802, 14.685271], [4.79297, 2.501696, 14.91071], [4.87695, 4.960753, 14.92304], [3.570291, 1.132967, 16.610417], [6.041473, -1.352572, 16.610417], [3.524132, 6.192184, 16.643309], [6.070472, 3.683967, 16.696727], [6.092293, 6.242146, 16.610417], [4.807458, 2.372895, -0.079073], [4.827444, 4.956984, -0.067772], [2.323185, -0.108227, -0.079073], [7.333487, 4.995039, -0.079073], [4.805882, -0.109802, -0.031923], [6.070472, 3.683967, 1.686831], [6.133227, 6.200247, 1.786998], [3.528392, 1.092033, 1.786998], [6.083372, -1.311638, 1.786998], [3.60113, 6.246694, 1.630391], [7.585006, 4.860901, 3.560988], [4.805882, -0.109802, 3.772779], [9.947105, 5.342695, 3.640722], [5.20002, 4.865694, 3.640722], [2.189047, -0.359746, 3.560988], [3.086082, -0.417735, 12.780333], [7.642995, 5.757936, 12.780333], [4.49795, 1.609998, 12.780333], [3.991614, 5.258014, 12.789222], [6.070472, 3.683967, 13.005135], [4.805882, -0.109802, 11.006798], [6.865807, -1.626294, 11.079536], [3.78463, 6.992501, 11.070687], [5.818571, 5.417812, 11.079536], [2.745957, 1.406689, 11.079536], [4.049631, 5.207694, 9.27444], [6.070472, 3.683967, 9.29474], [3.021719, -0.378873, 9.317338], [7.604133, 5.693573, 9.317338], [4.536811, 1.674361, 9.317338], [5.860818, 5.463261, 7.552595], [7.803448, 3.937368, 7.513659], [4.805882, -0.109802, 7.57002], [6.820358, -1.584046, 7.552595], [3.794694, 7.009351, 7.513659], [7.577074, 5.761503, 5.743672], [4.56387, 1.606432, 5.743672], [4.151987, 5.262502, 5.845936], [6.070472, 3.683967, 5.631598], [3.089648, -0.351814, 5.743672]]}}], "run_times": ["r²SCAN equation of state in the DFT code (1 atoms): 16 s on 16 vCPUs (Intel Xeon).", "vibrations with the learned potential PET-OMat (108 atoms): 66 s on 16 vCPUs (Intel Xeon).", "search for sites, and vibrations, with the learned potential PET-OMat, 4 runs (88 to 108 atoms): 103 to 407 s each on 16 vCPUs (AMD EPYC, Intel Xeon).", "r²SCAN relaxation, 15 runs (88 to 108 atoms): 35 to 952 s each on 16 vCPUs (AMD EPYC, Intel Xeon).", "search for the boundary's structure with the learned potential PET-OMat, 3 runs (88 to 100 atoms): 44 to 54 s each on 16 vCPUs (Intel Xeon)."]}